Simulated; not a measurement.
{"material": "Y in W at 800 K", "family": "solutes at the grain boundaries of liners, plugs and other chip metals", "design": {"metal": "W", "solute": "Y", "kelvin": 800}, "subject": "A solute's segregation to high-angle grain boundaries of a metal", "method": "The DFT code: r²SCAN with PAW at 420 eV and Gaussian smearing of 0.2 eV, extrapolated to none, with spin where the host is Co, and a starting spin on solutes that may keep one. One solute lies in a crystal of 96 to 128 atoms, or at one of three high-angle boundaries in a periodic bicrystal of 80 to 112. The learned potential PET-OMat (or PET-MAD, for Ti, and for O and F in Co, Mo and W) picks up to four sites at each, and DFT relaxes them. The boundaries' widths, the harmonic vibrations and the thermal expansion come from such a potential. White and Coghlan's isotherm combines the sites. Each energy is corrected, from DFT's stress, for the strain that the cell would release if the grain could swell or the boundary widen. The boundary's stiffness is the potential's.", "check_against_measurements": {"summary": "No usable free energy of one solute was found measured in any of these metals, so the checks are on others. On fourteen pairs in Cu, Ni, Al, Pt and Nb, the change between two solutes was 0.28 eV off, against 0.46 for predicting no change, and on ten in Fe it was 0.55 against 0.35, mostly since P and S were 1.1 and 0.7 eV too strong, with nearly every large change in the right direction. The measured values were about 0.6 of ours, so the error grows with the strength. Four pairs in hcp metals were checked, which is too few for a verdict. Ca and Y in Mg (−0.37 and −0.25 eV) were near the −0.32 and −0.27 that we derived from single boundaries' profiles (Mouhib 2024, whose own value from the peak is about −0.16, and Robson 2016). Co and Cr in Zr were too strong by 1.2 and 0.5 eV, against tracer diffusion's −0.07 and 0 (Corvalán Moya 2007), and the cause is unchecked. In an as-grown Ru film, which needn't be at equilibrium, one impurity that segregates in our calculation wasn't enriched at the boundaries (Wang and co-workers). Nothing checks the deepest site or the added volume, and the clean boundaries' energies, which the reports print, failed a check against hot metals, by threefold in W and Mo.", "properties": {"free energy of segregation to the boundaries": {"bar": "unchecked", "least_change_taken_as_resolved": "0.7 eV"}}, "failed": {"a clean boundary's energy": "an error in a change of 0.60 in the logarithm, against a bar of 0.30 and 0.50 for predicting no change"}}, "limits": "Three ordered boundaries stand for a polycrystal's. The sites fill independently, so solutes neither attract nor repel one another, beyond their own images 5 to 10 Å away. Whether the solute would dissolve or precipitate isn't tested. A site is set aside if the boundary rebuilds around it and stays so without the solute. In the small cell one grain can slide about 1 Å towards a solute. Such sites are kept, and their number is rough. A solute with no preference comes out near −0.05 eV, since the sites that are counted can make several monolayers. The boundaries in Ti, hcp Co and Au include twins or other boundaries of low energy, since some that are more general rebuild in the potential. r²SCAN in the DFT code gives hcp Co a fault of −75 mJ/m², against a measured 27 (Korner 1983), and magnetises Pd, which is held nonmagnetic here. The causes are unchecked. A solute with spin starts from one state in each cell, and no lower one is sought. In test cells of non-magnetic metals, of which only Cu's had a grain boundary, other starts lowered none by more than 0.13 eV, except Co in Au (0.7 eV). At the twist boundaries of Ti and hcp Co, the k-mesh lacks some of the cell's symmetry along its long axis, which the DFT code may warn of. The effect wasn't measured.", "values": [{"property": "volume that one dissolved atom adds", "value": 6.867, "unit": "Å³"}, {"property": "free energy of segregation to the boundaries", "value": -1.774, "unit": "eV"}, {"property": "segregation energy at the deepest site that was calculated", "value": -2.039, "unit": "eV"}], "free_energy_of_segregation_eV_by_kelvin": {"400": -1.79, "500": -1.782, "600": -1.778, "700": -1.775, "800": -1.774, "900": -1.773}, "report": "W is bcc here, with a = 3.169 Å and a bulk modulus of 320 GPa.\nIn the grain, Y (in place of one W, 14 neighbours at 2.82–3.19 Å and the next at 4.49) changes the volume by +6.87 Å³, or +43% of one W atom's. The learned potential PET-OMat relaxed that cell, and r²SCAN relaxed it further.\nThe energy to move one Y from the grain to each site, without vibrations, so that a negative one attracts it. The learned potential PET-OMat picked and first relaxed these sites, and r²SCAN in the DFT code relaxed them further wherever its forces asked for that. A site's number names a place in that clean boundary, and is the same for every solute in this metal. Its count can take in other sites that are nearly alike.\n  Σ3(111) tilt, clean 2.58 J/m² at 0 K:\n    -1.84 eV, counted as 5.7 sites/nm² (in place of one W, 0.0 Å from site 3, 14 neighbours at 2.97–3.31 Å and the next at 4.48)\n    -1.60 eV, counted as 11.5 sites/nm² (in place of one W, 0.6 Å from site 2, 17 neighbours at 2.76–3.67 Å and the next at 4.53)\n  Σ5(310) tilt, clean 2.38 J/m² at 0 K:\n    -1.35 eV, counted as 6.3 sites/nm² (in place of one W, 0.2 Å from site 2, 14 neighbours at 2.76–3.41 Å and the next at 4.13)\n    -0.83 eV, counted as 12.6 sites/nm² (in place of one W, 0.3 Å from site 1, with like sites only 2.57 Å apart, 13 neighbours at 2.58–3.33 Å and the next at 3.73)\n  Σ5(210) tilt, clean 2.93 J/m² at 0 K:\n    -2.04 eV, counted as 4.5 sites/nm² (in place of one W, 0.2 Å from site 1, 12 neighbours at 2.60–3.44 Å and the next at 3.71)\n    -1.85 eV, counted as 4.5 sites/nm² (in place of one W, 0.2 Å from site 4, 12 neighbours at 2.59–3.43 Å and the next at 3.84)\n    -1.75 eV, counted as 4.5 sites/nm² (in place of one W, 0.3 Å from site 7, 15 neighbours at 2.81–3.79 Å and the next at 4.19)\n    Sites set aside, since the metal stayed rebuilt in the potential once the solute was gone: 3.\nTo the three boundaries together, at 800 K and a quarter of a monolayer, the free energy of segregation is -1.77 eV. It would be -1.77 without the vibrations and thermal expansion, which are the learned potential's, on the structures that it relaxed.", "cells": [{"cell": "clean grain", "k_mesh": [6, 6, 6], "energy_eV": -1330853.9643856292, "stress_GPa": [[0.0317, 0.0, -0.0], [0.0, 0.0317, 0.0], [-0.0, 0.0, 0.0317]], "total_site_moment_bohr_magnetons": 0.0, "start_made_by": "the ideal lattice", "start_angstrom": {"symbols": ["W", "W", "W", "W", "W", "W", "W", "W", "W", "W", "W", "W", "W", "W", "W", "W", "W", "W", "W", "W", "W", "W", "W", "W", "W", "W", "W", "W", "W", "W", "W", "W", "W", "W", "W", "W", "W", "W", "W", "W", "W", "W", "W", "W", "W", "W", "W", "W", "W", "W", "W", "W", "W", "W", "W", "W", "W", "W", "W", "W", "W", "W", "W", "W", "W", "W", "W", "W", "W", "W", "W", "W", "W", "W", "W", "W", "W", "W", "W", "W", "W", "W", "W", "W", "W", "W", "W", "W", "W", "W", "W", "W", "W", "W", "W", "W", "W", "W", "W", "W", "W", "W", "W", "W", "W", "W", "W", "W", "W", "W", "W", "W", "W", "W", "W", "W", "W", "W", "W", "W", "W", "W", "W", "W", "W", "W", "W", "W"], "cell": [[12.6752, 0.0, 0.0], [0.0, 12.6752, 0.0], [0.0, 0.0, 12.6752]], "positions": [[0.0, 0.0, 0.0], [1.5844, 1.5844, 1.5844], [0.0, 0.0, 3.1688], [1.5844, 1.5844, 4.7532], [0.0, 0.0, 6.3376], [1.5844, 1.5844, 7.922], [0.0, 0.0, 9.5064], [1.5844, 1.5844, 11.0908], [0.0, 3.1688, 0.0], [1.5844, 4.7532, 1.5844], [0.0, 3.1688, 3.1688], [1.5844, 4.7532, 4.7532], [0.0, 3.1688, 6.3376], [1.5844, 4.7532, 7.922], [0.0, 3.1688, 9.5064], [1.5844, 4.7532, 11.0908], [0.0, 6.3376, 0.0], [1.5844, 7.922, 1.5844], [0.0, 6.3376, 3.1688], [1.5844, 7.922, 4.7532], [0.0, 6.3376, 6.3376], [1.5844, 7.922, 7.922], [0.0, 6.3376, 9.5064], [1.5844, 7.922, 11.0908], [0.0, 9.5064, 0.0], [1.5844, 11.0908, 1.5844], [0.0, 9.5064, 3.1688], [1.5844, 11.0908, 4.7532], [0.0, 9.5064, 6.3376], [1.5844, 11.0908, 7.922], [0.0, 9.5064, 9.5064], [1.5844, 11.0908, 11.0908], [3.1688, 0.0, 0.0], [4.7532, 1.5844, 1.5844], [3.1688, 0.0, 3.1688], [4.7532, 1.5844, 4.7532], [3.1688, 0.0, 6.3376], [4.7532, 1.5844, 7.922], [3.1688, 0.0, 9.5064], [4.7532, 1.5844, 11.0908], [3.1688, 3.1688, 0.0], [4.7532, 4.7532, 1.5844], [3.1688, 3.1688, 3.1688], [4.7532, 4.7532, 4.7532], [3.1688, 3.1688, 6.3376], [4.7532, 4.7532, 7.922], [3.1688, 3.1688, 9.5064], [4.7532, 4.7532, 11.0908], [3.1688, 6.3376, 0.0], [4.7532, 7.922, 1.5844], [3.1688, 6.3376, 3.1688], [4.7532, 7.922, 4.7532], [3.1688, 6.3376, 6.3376], [4.7532, 7.922, 7.922], [3.1688, 6.3376, 9.5064], [4.7532, 7.922, 11.0908], [3.1688, 9.5064, 0.0], [4.7532, 11.0908, 1.5844], [3.1688, 9.5064, 3.1688], [4.7532, 11.0908, 4.7532], [3.1688, 9.5064, 6.3376], [4.7532, 11.0908, 7.922], [3.1688, 9.5064, 9.5064], [4.7532, 11.0908, 11.0908], [6.3376, 0.0, 0.0], [7.922, 1.5844, 1.5844], [6.3376, 0.0, 3.1688], [7.922, 1.5844, 4.7532], [6.3376, 0.0, 6.3376], [7.922, 1.5844, 7.922], [6.3376, 0.0, 9.5064], [7.922, 1.5844, 11.0908], [6.3376, 3.1688, 0.0], [7.922, 4.7532, 1.5844], [6.3376, 3.1688, 3.1688], [7.922, 4.7532, 4.7532], [6.3376, 3.1688, 6.3376], [7.922, 4.7532, 7.922], [6.3376, 3.1688, 9.5064], [7.922, 4.7532, 11.0908], [6.3376, 6.3376, 0.0], [7.922, 7.922, 1.5844], [6.3376, 6.3376, 3.1688], [7.922, 7.922, 4.7532], [6.3376, 6.3376, 6.3376], [7.922, 7.922, 7.922], [6.3376, 6.3376, 9.5064], [7.922, 7.922, 11.0908], [6.3376, 9.5064, 0.0], [7.922, 11.0908, 1.5844], [6.3376, 9.5064, 3.1688], [7.922, 11.0908, 4.7532], [6.3376, 9.5064, 6.3376], [7.922, 11.0908, 7.922], [6.3376, 9.5064, 9.5064], [7.922, 11.0908, 11.0908], [9.5064, 0.0, 0.0], [11.0908, 1.5844, 1.5844], [9.5064, 0.0, 3.1688], [11.0908, 1.5844, 4.7532], [9.5064, 0.0, 6.3376], [11.0908, 1.5844, 7.922], [9.5064, 0.0, 9.5064], [11.0908, 1.5844, 11.0908], [9.5064, 3.1688, 0.0], [11.0908, 4.7532, 1.5844], [9.5064, 3.1688, 3.1688], [11.0908, 4.7532, 4.7532], [9.5064, 3.1688, 6.3376], [11.0908, 4.7532, 7.922], [9.5064, 3.1688, 9.5064], [11.0908, 4.7532, 11.0908], [9.5064, 6.3376, 0.0], [11.0908, 7.922, 1.5844], [9.5064, 6.3376, 3.1688], [11.0908, 7.922, 4.7532], [9.5064, 6.3376, 6.3376], [11.0908, 7.922, 7.922], [9.5064, 6.3376, 9.5064], [11.0908, 7.922, 11.0908], [9.5064, 9.5064, 0.0], [11.0908, 11.0908, 1.5844], [9.5064, 9.5064, 3.1688], [11.0908, 11.0908, 4.7532], [9.5064, 9.5064, 6.3376], [11.0908, 11.0908, 7.922], [9.5064, 9.5064, 9.5064], [11.0908, 11.0908, 11.0908]]}, "relaxed_by_dft_angstrom": {"symbols": ["W", "W", "W", "W", "W", "W", "W", "W", "W", "W", "W", "W", "W", "W", "W", "W", "W", "W", "W", "W", "W", "W", "W", "W", "W", "W", "W", "W", "W", "W", "W", "W", "W", "W", "W", "W", "W", "W", "W", "W", "W", "W", "W", "W", "W", "W", "W", "W", "W", "W", "W", "W", "W", "W", "W", "W", "W", "W", "W", "W", "W", "W", "W", "W", "W", "W", "W", "W", "W", "W", "W", "W", "W", "W", "W", "W", "W", "W", "W", "W", "W", "W", "W", "W", "W", "W", "W", "W", "W", "W", "W", "W", "W", "W", "W", "W", "W", "W", "W", "W", "W", "W", "W", "W", "W", "W", "W", "W", "W", "W", "W", "W", "W", "W", "W", "W", "W", "W", "W", "W", "W", "W", "W", "W", "W", "W", "W", "W"], "cell": [[12.6752, 0.0, 0.0], [0.0, 12.6752, 0.0], [0.0, 0.0, 12.6752]], "positions": [[-0.0, -0.0, -0.0], [1.5844, 1.5844, 1.5844], [-0.0, -0.0, 3.1688], [1.5844, 1.5844, 4.7532], [-0.0, -0.0, 6.3376], [1.5844, 1.5844, 7.922], [-0.0, -0.0, 9.5064], [1.5844, 1.5844, 11.0908], [-0.0, 3.1688, -0.0], [1.5844, 4.7532, 1.5844], [-0.0, 3.1688, 3.1688], [1.5844, 4.7532, 4.7532], [-0.0, 3.1688, 6.3376], [1.5844, 4.7532, 7.922], [-0.0, 3.1688, 9.5064], [1.5844, 4.7532, 11.0908], [-0.0, 6.3376, -0.0], [1.5844, 7.922, 1.5844], [-0.0, 6.3376, 3.1688], [1.5844, 7.922, 4.7532], [-0.0, 6.3376, 6.3376], [1.5844, 7.922, 7.922], [-0.0, 6.3376, 9.5064], [1.5844, 7.922, 11.0908], [-0.0, 9.5064, -0.0], [1.5844, 11.0908, 1.5844], [-0.0, 9.5064, 3.1688], [1.5844, 11.0908, 4.7532], [-0.0, 9.5064, 6.3376], [1.5844, 11.0908, 7.922], [-0.0, 9.5064, 9.5064], [1.5844, 11.0908, 11.0908], [3.1688, -0.0, -0.0], [4.7532, 1.5844, 1.5844], [3.1688, -0.0, 3.1688], [4.7532, 1.5844, 4.7532], [3.1688, -0.0, 6.3376], [4.7532, 1.5844, 7.922], [3.1688, -0.0, 9.5064], [4.7532, 1.5844, 11.0908], [3.1688, 3.1688, -0.0], [4.7532, 4.7532, 1.5844], [3.1688, 3.1688, 3.1688], [4.7532, 4.7532, 4.7532], [3.1688, 3.1688, 6.3376], [4.7532, 4.7532, 7.922], [3.1688, 3.1688, 9.5064], [4.7532, 4.7532, 11.0908], [3.1688, 6.3376, -0.0], [4.7532, 7.922, 1.5844], [3.1688, 6.3376, 3.1688], [4.7532, 7.922, 4.7532], [3.1688, 6.3376, 6.3376], [4.7532, 7.922, 7.922], [3.1688, 6.3376, 9.5064], [4.7532, 7.922, 11.0908], [3.1688, 9.5064, -0.0], [4.7532, 11.0908, 1.5844], [3.1688, 9.5064, 3.1688], [4.7532, 11.0908, 4.7532], [3.1688, 9.5064, 6.3376], [4.7532, 11.0908, 7.922], [3.1688, 9.5064, 9.5064], [4.7532, 11.0908, 11.0908], [6.3376, -0.0, -0.0], [7.922, 1.5844, 1.5844], [6.3376, -0.0, 3.1688], [7.922, 1.5844, 4.7532], [6.3376, -0.0, 6.3376], [7.922, 1.5844, 7.922], [6.3376, -0.0, 9.5064], [7.922, 1.5844, 11.0908], [6.3376, 3.1688, -0.0], [7.922, 4.7532, 1.5844], [6.3376, 3.1688, 3.1688], [7.922, 4.7532, 4.7532], [6.3376, 3.1688, 6.3376], [7.922, 4.7532, 7.922], [6.3376, 3.1688, 9.5064], [7.922, 4.7532, 11.0908], [6.3376, 6.3376, -0.0], [7.922, 7.922, 1.5844], [6.3376, 6.3376, 3.1688], [7.922, 7.922, 4.7532], [6.3376, 6.3376, 6.3376], [7.922, 7.922, 7.922], [6.3376, 6.3376, 9.5064], [7.922, 7.922, 11.0908], [6.3376, 9.5064, -0.0], [7.922, 11.0908, 1.5844], [6.3376, 9.5064, 3.1688], [7.922, 11.0908, 4.7532], [6.3376, 9.5064, 6.3376], [7.922, 11.0908, 7.922], [6.3376, 9.5064, 9.5064], [7.922, 11.0908, 11.0908], [9.5064, -0.0, -0.0], [11.0908, 1.5844, 1.5844], [9.5064, -0.0, 3.1688], [11.0908, 1.5844, 4.7532], [9.5064, -0.0, 6.3376], [11.0908, 1.5844, 7.922], [9.5064, -0.0, 9.5064], [11.0908, 1.5844, 11.0908], [9.5064, 3.1688, -0.0], [11.0908, 4.7532, 1.5844], [9.5064, 3.1688, 3.1688], [11.0908, 4.7532, 4.7532], [9.5064, 3.1688, 6.3376], [11.0908, 4.7532, 7.922], [9.5064, 3.1688, 9.5064], [11.0908, 4.7532, 11.0908], [9.5064, 6.3376, -0.0], [11.0908, 7.922, 1.5844], [9.5064, 6.3376, 3.1688], [11.0908, 7.922, 4.7532], [9.5064, 6.3376, 6.3376], [11.0908, 7.922, 7.922], [9.5064, 6.3376, 9.5064], [11.0908, 7.922, 11.0908], [9.5064, 9.5064, -0.0], [11.0908, 11.0908, 1.5844], [9.5064, 9.5064, 3.1688], [11.0908, 11.0908, 4.7532], [9.5064, 9.5064, 6.3376], [11.0908, 11.0908, 7.922], [9.5064, 9.5064, 9.5064], [11.0908, 11.0908, 11.0908]]}}, {"cell": "grain with one Y", "site": "in place of one W, 14 neighbours at 2.82–3.19 Å and the next at 4.49", "energy_from_the_grain_eV": 0.0, "k_mesh": [6, 6, 6], "energy_eV": -1324314.0378104511, "stress_GPa": [[-1.0467, -0.0, -0.0], [-0.0, -1.0467, -0.0], [-0.0, -0.0, -1.0467]], "total_site_moment_bohr_magnetons": 0.0, "start_made_by": "relaxation in the learned potential PET-OMat", "start_angstrom": {"symbols": ["Y", "W", "W", "W", "W", "W", "W", "W", "W", "W", "W", "W", "W", "W", "W", "W", "W", "W", "W", "W", "W", "W", "W", "W", "W", "W", "W", "W", "W", "W", "W", "W", "W", "W", "W", "W", "W", "W", "W", "W", "W", "W", "W", "W", "W", "W", "W", "W", "W", "W", "W", "W", "W", "W", "W", "W", "W", "W", "W", "W", "W", "W", "W", "W", "W", "W", "W", "W", "W", "W", "W", "W", "W", "W", "W", "W", "W", "W", "W", "W", "W", "W", "W", "W", "W", "W", "W", "W", "W", "W", "W", "W", "W", "W", "W", "W", "W", "W", "W", "W", "W", "W", "W", "W", "W", "W", "W", "W", "W", "W", "W", "W", "W", "W", "W", "W", "W", "W", "W", "W", "W", "W", "W", "W", "W", "W", "W", "W"], "cell": [[12.6752, 0.0, 0.0], [0.0, 12.6752, 0.0], [0.0, 0.0, 12.6752]], "positions": [[0.000457, 0.001355, 0.004553], [1.623976, 1.624874, 1.628072], [0.000457, 0.001355, 3.198103], [1.587028, 1.587926, 4.769045], [0.000457, 0.001355, 6.342153], [1.587028, 1.587926, 7.91526], [0.000457, 0.001355, 9.486202], [1.623976, 1.624874, 11.056234], [0.000457, 3.194906, 0.004553], [1.587028, 4.765848, 1.591123], [0.000457, 3.179089, 3.182287], [1.585874, 4.755945, 4.759143], [0.000457, 3.171956, 6.342153], [1.585874, 4.755945, 7.925163], [0.000457, 3.179089, 9.502019], [1.587028, 4.765848, 11.093182], [0.000457, 6.338955, 0.004553], [1.587028, 7.912063, 1.591123], [0.000457, 6.338955, 3.175153], [1.585874, 7.921965, 4.759143], [0.000457, 6.338955, 6.342153], [1.585874, 7.921965, 7.925163], [0.000457, 6.338955, 9.509152], [1.587028, 7.912063, 11.093182], [0.000457, 9.483005, 0.004553], [1.623976, 11.053036, 1.628072], [0.000457, 9.498821, 3.182287], [1.587028, 11.089985, 4.769045], [0.000457, 9.505955, 6.342153], [1.587028, 11.089985, 7.91526], [0.000457, 9.498821, 9.502019], [1.623976, 11.053036, 11.056234], [3.194008, 0.001355, 0.004553], [4.76495, 1.587926, 1.591123], [3.178191, 0.001355, 3.182287], [4.755047, 1.586772, 4.759143], [3.171058, 0.001355, 6.342153], [4.755047, 1.586772, 7.925163], [3.178191, 0.001355, 9.502019], [4.76495, 1.587926, 11.093182], [3.178191, 3.179089, 0.004553], [4.755047, 4.755945, 1.589969], [3.169309, 3.170207, 3.173405], [4.755799, 4.756697, 4.759895], [3.171397, 3.172296, 6.342153], [4.755799, 4.756697, 7.924411], [3.169309, 3.170207, 9.510901], [4.755047, 4.755945, 11.094336], [3.171058, 6.338955, 0.004553], [4.755047, 7.921965, 1.589969], [3.171397, 6.338955, 3.175493], [4.755799, 7.921214, 4.759895], [3.170569, 6.338955, 6.342153], [4.755799, 7.921214, 7.924411], [3.171397, 6.338955, 9.508813], [4.755047, 7.921965, 11.094336], [3.178191, 9.498821, 0.004553], [4.76495, 11.089985, 1.591123], [3.169309, 9.507703, 3.173405], [4.755047, 11.091139, 4.759143], [3.171397, 9.505615, 6.342153], [4.755047, 11.091139, 7.925163], [3.169309, 9.507703, 9.510901], [4.76495, 11.089985, 11.093182], [6.338057, 0.001355, 0.004553], [7.911165, 1.587926, 1.591123], [6.338057, 0.001355, 3.175153], [7.921067, 1.586772, 4.759143], [6.338057, 0.001355, 6.342153], [7.921067, 1.586772, 7.925163], [6.338057, 0.001355, 9.509152], [7.911165, 1.587926, 11.093182], [6.338057, 3.171956, 0.004553], [7.921067, 4.755945, 1.589969], [6.338057, 3.172296, 3.175493], [7.920315, 4.756697, 4.759895], [6.338057, 3.171468, 6.342153], [7.920315, 4.756697, 7.924411], [6.338057, 3.172296, 9.508813], [7.921067, 4.755945, 11.094336], [6.338057, 6.338955, 0.004553], [7.921067, 7.921965, 1.589969], [6.338057, 6.338955, 3.174665], [7.920315, 7.921214, 4.759895], [6.338057, 6.338955, 6.342153], [7.920315, 7.921214, 7.924411], [6.338057, 6.338955, 9.509641], [7.921067, 7.921965, 11.094336], [6.338057, 9.505955, 0.004553], [7.911165, 11.089985, 1.591123], [6.338057, 9.505615, 3.175493], [7.921067, 11.091139, 4.759143], [6.338057, 9.506443, 6.342153], [7.921067, 11.091139, 7.925163], [6.338057, 9.505615, 9.508813], [7.911165, 11.089985, 11.093182], [9.482107, 0.001355, 0.004553], [11.052138, 1.624874, 1.628072], [9.497923, 0.001355, 3.182287], [11.089087, 1.587926, 4.769045], [9.505057, 0.001355, 6.342153], [11.089087, 1.587926, 7.91526], [9.497923, 0.001355, 9.502019], [11.052138, 1.624874, 11.056234], [9.497923, 3.179089, 0.004553], [11.089087, 4.765848, 1.591123], [9.506805, 3.170207, 3.173405], [11.090241, 4.755945, 4.759143], [9.504717, 3.172296, 6.342153], [11.090241, 4.755945, 7.925163], [9.506805, 3.170207, 9.510901], [11.089087, 4.765848, 11.093182], [9.505057, 6.338955, 0.004553], [11.089087, 7.912063, 1.591123], [9.504717, 6.338955, 3.175493], [11.090241, 7.921965, 4.759143], [9.505545, 6.338955, 6.342153], [11.090241, 7.921965, 7.925163], [9.504717, 6.338955, 9.508813], [11.089087, 7.912063, 11.093182], [9.497923, 9.498821, 0.004553], [11.052138, 11.053036, 1.628072], [9.506805, 9.507703, 3.173405], [11.089087, 11.089985, 4.769045], [9.504717, 9.505615, 6.342153], [11.089087, 11.089985, 7.91526], [9.506805, 9.507703, 9.510901], [11.052138, 11.053036, 11.056234]]}, "relaxed_by_dft_angstrom": {"symbols": ["Y", "W", "W", "W", "W", "W", "W", "W", "W", "W", "W", "W", "W", "W", "W", "W", "W", "W", "W", "W", "W", "W", "W", "W", "W", "W", "W", "W", "W", "W", "W", "W", "W", "W", "W", "W", "W", "W", "W", "W", "W", "W", "W", "W", "W", "W", "W", "W", "W", "W", "W", "W", "W", "W", "W", "W", "W", "W", "W", "W", "W", "W", "W", "W", "W", "W", "W", "W", "W", "W", "W", "W", "W", "W", "W", "W", "W", "W", "W", "W", "W", "W", "W", "W", "W", "W", "W", "W", "W", "W", "W", "W", "W", "W", "W", "W", "W", "W", "W", "W", "W", "W", "W", "W", "W", "W", "W", "W", "W", "W", "W", "W", "W", "W", "W", "W", "W", "W", "W", "W", "W", "W", "W", "W", "W", "W", "W", "W"], "cell": [[12.6752, 0.0, 0.0], [0.0, 12.6752, 0.0], [0.0, 0.0, 12.6752]], "positions": [[0.000457, 0.001355, 0.004553], [1.625931, 1.626829, 1.630027], [0.000457, 0.001355, 3.197731], [1.586695, 1.587593, 4.769524], [0.000457, 0.001355, 6.342153], [1.586695, 1.587593, 7.914781], [0.000457, 0.001355, 9.486574], [1.625931, 1.626829, 11.054279], [0.000457, 3.194534, 0.004553], [1.586695, 4.766327, 1.590791], [0.000457, 3.179561, 3.182759], [1.585249, 4.755715, 4.758913], [0.000457, 3.172252, 6.342153], [1.585249, 4.755715, 7.925393], [0.000457, 3.179561, 9.501547], [1.586695, 4.766327, 11.093515], [0.000457, 6.338955, 0.004553], [1.586695, 7.911584, 1.590791], [0.000457, 6.338955, 3.175449], [1.585249, 7.922195, 4.758913], [0.000457, 6.338955, 6.342153], [1.585249, 7.922195, 7.925393], [0.000457, 6.338955, 9.508856], [1.586695, 7.911584, 11.093515], [0.000457, 9.483377, 0.004553], [1.625931, 11.051082, 1.630027], [0.000457, 9.498349, 3.182759], [1.586695, 11.090317, 4.769524], [0.000457, 9.505659, 6.342153], [1.586695, 11.090317, 7.914781], [0.000457, 9.498349, 9.501547], [1.625931, 11.051082, 11.054279], [3.193636, 0.001355, 0.004553], [4.765429, 1.587593, 1.590791], [3.178663, 0.001355, 3.182759], [4.754817, 1.586147, 4.758913], [3.171354, 0.001355, 6.342153], [4.754817, 1.586147, 7.925393], [3.178663, 0.001355, 9.501547], [4.765429, 1.587593, 11.093515], [3.178663, 3.179561, 0.004553], [4.754817, 4.755715, 1.589345], [3.168906, 3.169804, 3.173002], [4.755613, 4.756512, 4.759709], [3.17141, 3.172308, 6.342153], [4.755613, 4.756512, 7.924597], [3.168906, 3.169804, 9.511304], [4.754817, 4.755715, 11.094961], [3.171354, 6.338955, 0.004553], [4.754817, 7.922195, 1.589345], [3.17141, 6.338955, 3.175506], [4.755613, 7.921399, 4.759709], [3.172087, 6.338955, 6.342153], [4.755613, 7.921399, 7.924597], [3.17141, 6.338955, 9.5088], [4.754817, 7.922195, 11.094961], [3.178663, 9.498349, 0.004553], [4.765429, 11.090317, 1.590791], [3.168906, 9.508106, 3.173002], [4.754817, 11.091763, 4.758913], [3.17141, 9.505603, 6.342153], [4.754817, 11.091763, 7.925393], [3.168906, 9.508106, 9.511304], [4.765429, 11.090317, 11.093515], [6.338057, 0.001355, 0.004553], [7.910686, 1.587593, 1.590791], [6.338057, 0.001355, 3.175449], [7.921297, 1.586147, 4.758913], [6.338057, 0.001355, 6.342153], [7.921297, 1.586147, 7.925393], [6.338057, 0.001355, 9.508856], [7.910686, 1.587593, 11.093515], [6.338057, 3.172252, 0.004553], [7.921297, 4.755715, 1.589345], [6.338057, 3.172308, 3.175506], [7.920501, 4.756512, 4.759709], [6.338057, 3.172985, 6.342153], [7.920501, 4.756512, 7.924597], [6.338057, 3.172308, 9.5088], [7.921297, 4.755715, 11.094961], [6.338057, 6.338955, 0.004553], [7.921297, 7.922195, 1.589345], [6.338057, 6.338955, 3.176183], [7.920501, 7.921399, 4.759709], [6.338057, 6.338955, 6.342153], [7.920501, 7.921399, 7.924597], [6.338057, 6.338955, 9.508123], [7.921297, 7.922195, 11.094961], [6.338057, 9.505659, 0.004553], [7.910686, 11.090317, 1.590791], [6.338057, 9.505603, 3.175506], [7.921297, 11.091763, 4.758913], [6.338057, 9.504925, 6.342153], [7.921297, 11.091763, 7.925393], [6.338057, 9.505603, 9.5088], [7.910686, 11.090317, 11.093515], [9.482479, 0.001355, 0.004553], [11.050183, 1.626829, 1.630027], [9.497451, 0.001355, 3.182759], [11.089419, 1.587593, 4.769524], [9.504761, 0.001355, 6.342153], [11.089419, 1.587593, 7.914781], [9.497451, 0.001355, 9.501547], [11.050183, 1.626829, 11.054279], [9.497451, 3.179561, 0.004553], [11.089419, 4.766327, 1.590791], [9.507208, 3.169804, 3.173002], [11.090865, 4.755715, 4.758913], [9.504704, 3.172308, 6.342153], [11.090865, 4.755715, 7.925393], [9.507208, 3.169804, 9.511304], [11.089419, 4.766327, 11.093515], [9.504761, 6.338955, 0.004553], [11.089419, 7.911584, 1.590791], [9.504704, 6.338955, 3.175506], [11.090865, 7.922195, 4.758913], [9.504027, 6.338955, 6.342153], [11.090865, 7.922195, 7.925393], [9.504704, 6.338955, 9.5088], [11.089419, 7.911584, 11.093515], [9.497451, 9.498349, 0.004553], [11.050183, 11.051082, 1.630027], [9.507208, 9.508106, 3.173002], [11.089419, 11.090317, 4.769524], [9.504704, 9.505603, 6.342153], [11.089419, 11.090317, 7.914781], [9.507208, 9.508106, 9.511304], [11.050183, 11.051082, 11.054279]]}}, {"cell": "clean Σ3(111) tilt boundary", "k_mesh": [5, 5, 2], "energy_eV": -998118.0298213629, "stress_GPa": [[3.2011, 0.0045, -0.0], [0.0045, 3.2063, 0.0], [-0.0, 0.0, 0.6049]], "total_site_moment_bohr_magnetons": 0.0, "start_made_by": "relaxation in the learned potential PET-OMat", "start_angstrom": {"symbols": ["W", "W", "W", "W", "W", "W", "W", "W", "W", "W", "W", "W", "W", "W", "W", "W", "W", "W", "W", "W", "W", "W", "W", "W", "W", "W", "W", "W", "W", "W", "W", "W", "W", "W", "W", "W", "W", "W", "W", "W", "W", "W", "W", "W", "W", "W", "W", "W", "W", "W", "W", "W", "W", "W", "W", "W", "W", "W", "W", "W", "W", "W", "W", "W", "W", "W", "W", "W", "W", "W", "W", "W", "W", "W", "W", "W", "W", "W", "W", "W", "W", "W", "W", "W", "W", "W", "W", "W", "W", "W", "W", "W", "W", "W", "W", "W"], "cell": [[8.96272, -0.0, -0.0], [4.48136, 7.761943, -0.0], [-2.24068, 1.293657, 22.683283]], "positions": [[3.373783, 1.951391, 17.48035], [5.614534, 3.245007, 18.725477], [7.855053, 4.538757, 19.48855], [3.374066, 1.951228, 20.377689], [5.614447, 3.245057, 21.345914], [7.854928, 4.538829, 22.229298], [1.132801, 0.657908, 0.478503], [3.373283, 1.95168, 1.361887], [5.613664, 3.245509, 2.330112], [1.132676, 0.65798, 3.219251], [3.373195, 1.95173, 3.982324], [5.613946, 3.245346, 5.227451], [5.614208, 3.245195, 16.236951], [3.373164, 4.539063, 15.473301], [3.37325, 1.951699, 14.583852], [5.613972, 3.245331, 13.614098], [3.37338, 4.538938, 12.741907], [3.373524, 1.95154, 11.819066], [5.614205, 3.245197, 10.888735], [1.132989, 0.657799, 9.965894], [3.373757, 1.951406, 9.093703], [5.614479, 3.245039, 8.123949], [1.133206, 0.657674, 7.2345], [3.373521, 1.951542, 6.47085], [5.614463, 5.832362, 17.48035], [7.855214, 7.125979, 18.725477], [10.095733, 8.419729, 19.48855], [5.614745, 5.832199, 20.377689], [7.855127, 7.126029, 21.345914], [10.095608, 8.419801, 22.229298], [3.373481, 4.538879, 0.478503], [5.613963, 5.832651, 1.361887], [7.854344, 7.126481, 2.330112], [3.373356, 4.538952, 3.219251], [5.613875, 5.832702, 3.982324], [7.854626, 7.126318, 5.227451], [7.854888, 7.126167, 16.236951], [5.613844, 8.420034, 15.473301], [5.61393, 5.83267, 14.583852], [7.854652, 7.126303, 13.614098], [5.61406, 8.419909, 12.741907], [5.614204, 5.832512, 11.819066], [7.854885, 7.126169, 10.888735], [3.373669, 4.538771, 9.965894], [5.614437, 5.832377, 9.093703], [7.855159, 7.12601, 8.123949], [3.373886, 4.538646, 7.2345], [5.614201, 5.832514, 6.47085], [-1.107577, 1.951391, 17.48035], [1.133174, 3.245007, 18.725477], [3.373693, 4.538757, 19.48855], [-1.107294, 1.951228, 20.377689], [1.133087, 3.245057, 21.345914], [3.373568, 4.538829, 22.229298], [5.614161, 0.657908, 0.478503], [7.854642, 1.95168, 1.361887], [10.095024, 3.245509, 2.330112], [5.614036, 0.65798, 3.219251], [7.854555, 1.95173, 3.982324], [10.095306, 3.245346, 5.227451], [1.132848, 3.245195, 16.236951], [7.854524, 4.539063, 15.473301], [7.85461, 1.951699, 14.583852], [1.132612, 3.245331, 13.614098], [7.85474, 4.538938, 12.741907], [7.854884, 1.95154, 11.819066], [1.132845, 3.245197, 10.888735], [5.614349, 0.657799, 9.965894], [7.855117, 1.951406, 9.093703], [1.133119, 3.245039, 8.123949], [5.614566, 0.657674, 7.2345], [7.854881, 1.951542, 6.47085], [1.133103, 5.832362, 17.48035], [3.373854, 7.125979, 18.725477], [5.614373, 8.419729, 19.48855], [1.133386, 5.832199, 20.377689], [3.373767, 7.126029, 21.345914], [5.614248, 8.419801, 22.229298], [7.854841, 4.538879, 0.478503], [10.095322, 5.832651, 1.361887], [12.335704, 7.126481, 2.330112], [7.854716, 4.538952, 3.219251], [10.095235, 5.832702, 3.982324], [12.335986, 7.126318, 5.227451], [3.373528, 7.126167, 16.236951], [10.095204, 8.420034, 15.473301], [10.09529, 5.83267, 14.583852], [3.373292, 7.126303, 13.614098], [10.09542, 8.419909, 12.741907], [10.095564, 5.832512, 11.819066], [3.373525, 7.126169, 10.888735], [7.855029, 4.538771, 9.965894], [10.095797, 5.832377, 9.093703], [3.373799, 7.12601, 8.123949], [7.855245, 4.538646, 7.2345], [10.095561, 5.832514, 6.47085]]}, "relaxed_by_dft_angstrom": {"symbols": ["W", "W", "W", "W", "W", "W", "W", "W", "W", "W", "W", "W", "W", "W", "W", "W", "W", "W", "W", "W", "W", "W", "W", "W", "W", "W", "W", "W", "W", "W", "W", "W", "W", "W", "W", "W", "W", "W", "W", "W", "W", "W", "W", "W", "W", "W", "W", "W", "W", "W", "W", "W", "W", "W", "W", "W", "W", "W", "W", "W", "W", "W", "W", "W", "W", "W", "W", "W", "W", "W", "W", "W", "W", "W", "W", "W", "W", "W", "W", "W", "W", "W", "W", "W", "W", "W", "W", "W", "W", "W", "W", "W", "W", "W", "W", "W"], "cell": [[8.96272, 0.0, 0.0], [4.48136, 7.761943, 0.0], [-2.24068, 1.293657, 22.683283]], "positions": [[3.37345, 1.951583, 17.48807], [5.614173, 3.245215, 18.728719], [7.8549, 4.538845, 19.471028], [3.373553, 1.951524, 20.388191], [5.614162, 3.245222, 21.335154], [7.854886, 4.538853, 22.244527], [1.132843, 0.657884, 0.463274], [3.373567, 1.951516, 1.372647], [5.614177, 3.245213, 2.31961], [1.132829, 0.657892, 3.236773], [3.373556, 1.951522, 3.979082], [5.61428, 3.245154, 5.219731], [5.614155, 3.245226, 16.237531], [3.373458, 4.538893, 15.479676], [3.373469, 1.951572, 14.577424], [5.614112, 3.245251, 13.626086], [3.373487, 4.538876, 12.730171], [3.373558, 1.951521, 11.828872], [5.614171, 3.245217, 10.878929], [1.132883, 0.657861, 9.97763], [3.373617, 1.951486, 9.081715], [5.614261, 3.245165, 8.130377], [1.132911, 0.657844, 7.228125], [3.373575, 1.951511, 6.47027], [5.61413, 5.832555, 17.48807], [7.854853, 7.126187, 18.728719], [10.09558, 8.419817, 19.471028], [5.614233, 5.832495, 20.388191], [7.854842, 7.126193, 21.335154], [10.095566, 8.419825, 22.244527], [3.373523, 4.538855, 0.463274], [5.614247, 5.832487, 1.372647], [7.854857, 7.126185, 2.31961], [3.373509, 4.538863, 3.236773], [5.614236, 5.832494, 3.979082], [7.85496, 7.126125, 5.219731], [7.854835, 7.126198, 16.237531], [5.614138, 8.419864, 15.479676], [5.614149, 5.832544, 14.577424], [7.854792, 7.126222, 13.626086], [5.614167, 8.419848, 12.730171], [5.614238, 5.832492, 11.828872], [7.854851, 7.126188, 10.878929], [3.373563, 4.538832, 9.97763], [5.614297, 5.832458, 9.081715], [7.854941, 7.126136, 8.130377], [3.373591, 4.538816, 7.228125], [5.614255, 5.832483, 6.47027], [-1.10791, 1.951583, 17.48807], [1.132813, 3.245215, 18.728719], [3.37354, 4.538845, 19.471028], [-1.107807, 1.951524, 20.388191], [1.132802, 3.245222, 21.335154], [3.373526, 4.538853, 22.244527], [5.614203, 0.657884, 0.463274], [7.854927, 1.951516, 1.372647], [10.095537, 3.245213, 2.31961], [5.614189, 0.657892, 3.236773], [7.854916, 1.951522, 3.979082], [10.09564, 3.245154, 5.219731], [1.132795, 3.245226, 16.237531], [7.854818, 4.538893, 15.479676], [7.854829, 1.951572, 14.577424], [1.132752, 3.245251, 13.626086], [7.854847, 4.538876, 12.730171], [7.854918, 1.951521, 11.828872], [1.132811, 3.245217, 10.878929], [5.614243, 0.657861, 9.97763], [7.854977, 1.951486, 9.081715], [1.132901, 3.245165, 8.130377], [5.614271, 0.657844, 7.228125], [7.854935, 1.951511, 6.47027], [1.13277, 5.832555, 17.48807], [3.373493, 7.126187, 18.728719], [5.61422, 8.419817, 19.471028], [1.132873, 5.832495, 20.388191], [3.373482, 7.126193, 21.335154], [5.614206, 8.419825, 22.244527], [7.854883, 4.538855, 0.463274], [10.095607, 5.832487, 1.372647], [12.336217, 7.126185, 2.31961], [7.854869, 4.538863, 3.236773], [10.095596, 5.832494, 3.979082], [12.33632, 7.126125, 5.219731], [3.373475, 7.126198, 16.237531], [10.095498, 8.419864, 15.479676], [10.095509, 5.832544, 14.577424], [3.373432, 7.126222, 13.626086], [10.095527, 8.419848, 12.730171], [10.095598, 5.832492, 11.828872], [3.373491, 7.126188, 10.878929], [7.854923, 4.538832, 9.97763], [10.095657, 5.832458, 9.081715], [3.373581, 7.126136, 8.130377], [7.854951, 4.538816, 7.228125], [10.095615, 5.832483, 6.47027]]}}, {"cell": "Σ3(111) tilt boundary with one Y", "site": "in place of one W, 0.0 Å from site 3, 14 neighbours at 2.97–3.31 Å and the next at 4.48", "energy_from_the_grain_eV": -1.841, "k_mesh": [5, 5, 2], "energy_eV": -991579.9074516563, "stress_GPa": [[1.7163, 0.0011, 0.0015], [0.0011, 1.7176, -0.0009], [0.0015, -0.0009, -1.6944]], "total_site_moment_bohr_magnetons": 0.0, "start_made_by": "relaxation in the learned potential PET-OMat", "start_angstrom": {"symbols": ["W", "W", "W", "W", "W", "W", "W", "W", "W", "W", "W", "W", "W", "W", "W", "W", "W", "W", "W", "W", "W", "W", "W", "W", "W", "W", "W", "W", "W", "W", "W", "W", "W", "W", "W", "W", "W", "W", "W", "W", "W", "W", "W", "W", "W", "W", "W", "W", "W", "W", "W", "W", "W", "W", "W", "W", "W", "W", "W", "Y", "W", "W", "W", "W", "W", "W", "W", "W", "W", "W", "W", "W", "W", "W", "W", "W", "W", "W", "W", "W", "W", "W", "W", "W", "W", "W", "W", "W", "W", "W", "W", "W", "W", "W", "W", "W"], "cell": [[8.96272, 0.0, 0.0], [4.48136, 7.761943, 0.0], [-2.24068, 1.293657, 22.683283]], "positions": [[3.374818, 1.955234, 17.489296], [5.615466, 3.248764, 18.725823], [7.855942, 4.542685, 19.456291], [3.374884, 1.955197, 20.375096], [5.614656, 3.248722, 21.321225], [7.855869, 4.542726, 22.229324], [1.133964, 0.658039, 0.437187], [3.381821, 1.951192, 1.34994], [5.615233, 3.265296, 2.282309], [1.133819, 0.657105, 3.205147], [3.444329, 1.915102, 3.958811], [5.616875, 3.27791, 5.223795], [5.61435, 3.24971, 16.242934], [3.374035, 4.543282, 15.493347], [3.374445, 1.95545, 14.594115], [5.614887, 3.249434, 13.642864], [3.373003, 4.541958, 12.75038], [3.375473, 1.954857, 11.853426], [5.61515, 3.251577, 10.906888], [1.133846, 0.658053, 10.012098], [3.381886, 1.951153, 9.114022], [5.614992, 3.265135, 8.177098], [1.133131, 0.656642, 7.269865], [3.442666, 1.916063, 6.499132], [5.615336, 5.8363, 17.489617], [7.856274, 7.129956, 18.725823], [10.096864, 8.423516, 19.459492], [5.617071, 5.835298, 20.376845], [7.855904, 7.130678, 21.321225], [10.098785, 8.422408, 22.224686], [3.377796, 4.544469, 0.437187], [5.615101, 5.836436, 1.358412], [7.841839, 7.121892, 2.282309], [3.378532, 4.545061, 3.205147], [5.615648, 5.83612, 3.979398], [7.831736, 7.114162, 5.223795], [7.854896, 7.130449, 16.242934], [5.614472, 8.423832, 15.493347], [5.614874, 5.836567, 14.593227], [7.855404, 7.130122, 13.642864], [5.615102, 8.425388, 12.75038], [5.615246, 5.836351, 11.853708], [7.853679, 7.128823, 10.906888], [3.377724, 4.544564, 10.012098], [5.615178, 5.836391, 9.105746], [7.841859, 7.12218, 8.177098], [3.378587, 4.545889, 7.269865], [5.614609, 5.83672, 6.480096], [-1.106502, 1.955046, 17.489559], [1.134297, 3.2488, 18.725548], [3.3746, 4.542913, 19.459403], [-1.106542, 1.957001, 20.376858], [1.134301, 3.248798, 21.321063], [3.374707, 4.544862, 22.22463], [5.615359, 0.661658, 0.440274], [7.848291, 1.951122, 1.350309], [10.096643, 3.249016, 2.243569], [5.614989, 0.661872, 3.224116], [7.786672, 1.914639, 3.959564], [10.096189, 3.249278, 5.22413], [1.13312, 3.24948, 16.242235], [7.854938, 4.543265, 15.493428], [7.855382, 1.955503, 14.594198], [1.133539, 3.249239, 13.644088], [7.857221, 4.541947, 12.750487], [7.855049, 1.954813, 11.853605], [1.133754, 3.249114, 10.901739], [5.615198, 0.661751, 10.008327], [7.848267, 1.951196, 9.114189], [1.13371, 3.24914, 8.21517], [5.614189, 0.662332, 7.247866], [7.787081, 1.91601, 6.49979], [1.134321, 5.836267, 17.489559], [3.374875, 7.129831, 18.726454], [5.615074, 8.423526, 19.459403], [1.132609, 5.835323, 20.376858], [3.37453, 7.130029, 21.321156], [5.613438, 8.422459, 22.22463], [7.852571, 4.544631, 0.437124], [10.096476, 5.845094, 1.350309], [12.351464, 7.121824, 2.282402], [7.851888, 4.545025, 3.204952], [10.097262, 5.916699, 3.959564], [12.363054, 7.115132, 5.223939], [3.373995, 7.130339, 16.243213], [10.095912, 8.424067, 15.493293], [10.096227, 5.836762, 14.594198], [3.374438, 7.130083, 13.643085], [10.096538, 8.423706, 12.751895], [10.096659, 5.837394, 11.853605], [3.376783, 7.128729, 10.906844], [7.852522, 4.54466, 10.012217], [10.096399, 5.845076, 9.114189], [3.387997, 7.122255, 8.177196], [7.850467, 4.545846, 7.270613], [10.096279, 5.915659, 6.49979]]}, "relaxed_by_dft_angstrom": {"symbols": ["W", "W", "W", "W", "W", "W", "W", "W", "W", "W", "W", "W", "W", "W", "W", "W", "W", "W", "W", "W", "W", "W", "W", "W", "W", "W", "W", "W", "W", "W", "W", "W", "W", "W", "W", "W", "W", "W", "W", "W", "W", "W", "W", "W", "W", "W", "W", "W", "W", "W", "W", "W", "W", "W", "W", "W", "W", "W", "W", "Y", "W", "W", "W", "W", "W", "W", "W", "W", "W", "W", "W", "W", "W", "W", "W", "W", "W", "W", "W", "W", "W", "W", "W", "W", "W", "W", "W", "W", "W", "W", "W", "W", "W", "W", "W", "W"], "cell": [[8.96272, 0.0, 0.0], [4.48136, 7.761943, 0.0], [-2.24068, 1.293657, 22.683283]], "positions": [[3.374639, 1.955338, 17.491909], [5.615227, 3.248306, 18.722561], [7.856094, 4.542598, 19.448285], [3.374687, 1.95531, 20.366267], [5.613464, 3.247764, 21.315868], [7.856178, 4.542549, 22.224242], [1.134093, 0.659319, 0.429326], [3.383429, 1.950263, 1.33828], [5.615345, 3.270688, 2.271659], [1.134063, 0.655448, 3.187125], [3.454173, 1.909419, 3.951085], [5.615528, 3.287383, 5.222928], [5.615901, 3.250973, 16.244963], [3.374765, 4.543389, 15.503806], [3.374819, 1.955234, 14.600972], [5.614703, 3.249435, 13.647902], [3.371645, 4.541192, 12.758793], [3.3755, 1.954841, 11.859759], [5.614879, 3.252112, 10.918416], [1.133505, 0.659366, 10.019288], [3.383862, 1.950013, 9.124288], [5.614851, 3.269423, 8.187897], [1.133538, 0.655463, 7.283067], [3.452247, 1.910531, 6.505122], [5.614329, 5.836881, 17.48754], [7.85655, 7.130391, 18.722561], [10.097143, 8.423356, 19.449989], [5.618213, 5.834639, 20.366735], [7.856138, 7.132189, 21.315868], [10.098951, 8.422312, 22.212181], [3.376751, 4.543717, 0.429326], [5.615443, 5.836238, 1.3479], [7.837225, 7.119097, 2.271659], [3.380089, 4.545679, 3.187125], [5.615459, 5.836229, 3.971299], [7.822858, 7.110592, 5.222928], [7.854577, 7.128474, 16.244963], [5.614744, 8.423146, 15.503806], [5.614805, 5.836606, 14.593134], [7.85531, 7.130281, 13.647902], [5.615087, 8.426947, 12.758793], [5.614779, 5.836621, 11.859297], [7.85308, 7.128789, 10.918416], [3.376417, 4.544203, 10.019288], [5.614895, 5.836555, 9.115088], [7.838074, 7.120158, 8.187897], [3.379813, 4.546126, 7.283067], [5.614994, 5.836497, 6.485061], [-1.10725, 1.954606, 17.489709], [1.134311, 3.248792, 18.72071], [3.374829, 4.542957, 19.449382], [-1.10636, 1.95843, 20.366367], [1.136012, 3.24781, 21.315314], [3.374793, 4.544986, 22.212081], [5.615504, 0.661574, 0.433046], [7.847556, 1.950262, 1.338308], [10.096824, 3.248912, 2.254507], [5.615385, 0.661643, 3.191166], [7.776709, 1.909414, 3.951002], [10.096188, 3.249279, 5.229345], [1.132476, 3.249851, 16.243145], [7.855061, 4.543194, 15.502266], [7.854894, 1.955098, 14.598498], [1.13367, 3.249162, 13.648099], [7.858125, 4.541425, 12.758146], [7.854283, 1.954714, 11.85968], [1.133412, 3.249311, 10.908344], [5.614935, 0.661903, 10.0177], [7.845971, 1.949906, 9.124157], [1.133626, 3.249188, 8.206322], [5.614915, 0.661914, 7.278278], [7.777713, 1.910414, 6.505194], [1.134328, 5.837134, 17.489709], [3.374305, 7.130159, 18.726949], [5.615151, 8.423307, 19.449382], [1.131462, 5.834451, 20.366367], [3.374673, 7.129947, 21.316492], [5.613375, 8.422324, 22.212081], [7.854138, 4.543727, 0.429488], [10.096853, 5.846159, 1.338308], [12.356426, 7.118959, 2.271776], [7.850679, 4.545724, 3.186871], [10.096806, 5.927939, 3.951002], [12.370286, 7.110956, 5.223132], [3.375173, 7.129658, 16.247911], [10.096482, 8.423738, 15.502168], [10.096334, 5.837387, 14.598498], [3.374387, 7.130112, 13.649316], [10.095994, 8.424019, 12.759414], [10.096362, 5.838108, 11.85968], [3.376603, 7.128833, 10.918759], [7.853388, 4.54416, 10.019297], [10.096369, 5.84771, 9.124157], [3.391767, 7.120078, 8.187948], [7.850064, 4.546079, 7.282932], [10.096441, 5.926569, 6.505194]]}}, {"cell": "Σ3(111) tilt boundary with one Y", "site": "in place of one W, 0.6 Å from site 2, 17 neighbours at 2.76–3.67 Å and the next at 4.53", "energy_from_the_grain_eV": -1.598, "k_mesh": [5, 5, 2], "energy_eV": -991579.7156011268, "stress_GPa": [[1.551, 0.0003, -0.0053], [0.0003, 1.5514, 0.003], [-0.0053, 0.003, -0.2579]], "total_site_moment_bohr_magnetons": 0.0, "start_made_by": "relaxation in the learned potential PET-OMat", "start_angstrom": {"symbols": ["W", "W", "W", "W", "W", "W", "W", "W", "W", "Y", "W", "W", "W", "W", "W", "W", "W", "W", "W", "W", "W", "W", "W", "W", "W", "W", "W", "W", "W", "W", "W", "W", "W", "W", "W", "W", "W", "W", "W", "W", "W", "W", "W", "W", "W", "W", "W", "W", "W", "W", "W", "W", "W", "W", "W", "W", "W", "W", "W", "W", "W", "W", "W", "W", "W", "W", "W", "W", "W", "W", "W", "W", "W", "W", "W", "W", "W", "W", "W", "W", "W", "W", "W", "W", "W", "W", "W", "W", "W", "W", "W", "W", "W", "W", "W", "W"], "cell": [[8.96272, 0.0, 0.0], [4.48136, 7.761943, 0.0], [-2.24068, 1.293657, 22.683283]], "positions": [[3.375126, 1.954839, 17.486204], [5.621973, 3.245154, 18.725845], [7.857571, 4.540327, 19.468856], [3.376601, 1.957313, 20.380139], [5.616614, 3.248248, 21.328635], [7.857837, 4.544575, 22.239213], [1.136009, 0.660497, 0.456298], [3.357353, 1.943698, 1.378181], [5.617107, 3.247962, 2.240126], [1.135245, 0.660939, 3.726542], [3.514499, 2.033025, 3.997706], [5.617084, 3.247976, 5.162197], [5.612644, 3.25054, 16.236885], [3.372738, 4.54375, 15.481277], [3.372871, 1.956267, 14.58013], [5.613372, 3.25012, 13.627259], [3.373384, 4.543377, 12.733584], [3.373422, 1.956537, 11.833623], [5.613508, 3.250041, 10.879329], [1.132142, 0.66273, 9.993326], [3.371697, 1.955861, 9.086918], [5.613537, 3.250025, 8.106976], [1.131893, 0.662872, 7.255577], [3.337247, 1.9366, 6.475193], [5.615994, 5.836138, 17.486204], [7.857725, 7.128971, 18.72566], [10.099478, 8.423424, 19.468856], [5.61459, 5.833622, 20.380139], [7.857726, 7.128969, 21.326], [10.095932, 8.42107, 22.239213], [3.37869, 4.540314, 0.435266], [5.616757, 5.8571, 1.378181], [7.895478, 7.107174, 2.309801], [3.364374, 4.548579, 3.209046], [5.617969, 5.676344, 3.997706], [7.936575, 7.083446, 5.243781], [7.853838, 7.131215, 16.237176], [5.61275, 8.425106, 15.482361], [5.61363, 5.837376, 14.58013], [7.854322, 7.130935, 13.62924], [5.613449, 8.424704, 12.735607], [5.613672, 5.836763, 11.833623], [7.855317, 7.130361, 10.885935], [3.377355, 4.541084, 9.982833], [5.613394, 5.838596, 9.086918], [7.858645, 7.128439, 8.150959], [3.379538, 4.539824, 7.233694], [5.612851, 5.878061, 6.475193], [-1.106324, 1.955108, 17.491035], [1.130883, 3.245175, 18.72632], [3.376255, 4.541719, 19.456776], [-1.104875, 1.954272, 20.405212], [1.135774, 3.248197, 21.328697], [3.376583, 4.541529, 22.233987], [5.617246, 0.663071, 0.435194], [7.876778, 1.943341, 1.378592], [10.098517, 3.291317, 2.310883], [5.617356, 0.646938, 3.208179], [7.721153, 2.033191, 3.997922], [10.096763, 3.341608, 5.243737], [1.132467, 3.250583, 16.237526], [7.853671, 4.543269, 15.481812], [7.854059, 1.956458, 14.580437], [1.132084, 3.250461, 13.62943], [7.853771, 4.543276, 12.733858], [7.853872, 1.956566, 11.833855], [1.132189, 3.251306, 10.885936], [5.613552, 0.667929, 9.983025], [7.855268, 1.955759, 9.086987], [1.132004, 3.255424, 8.150858], [5.612818, 0.671545, 7.233856], [7.889625, 1.935925, 6.475835], [1.134018, 5.836276, 17.486231], [3.376409, 7.134541, 18.72632], [5.615793, 8.42335, 19.46898], [1.138546, 5.83366, 20.380111], [3.376238, 7.128794, 21.328697], [5.619906, 8.420975, 22.239223], [7.855759, 4.540288, 0.435194], [10.098751, 5.835114, 1.365447], [12.301626, 7.107214, 2.310883], [7.869785, 4.548259, 3.208179], [10.097883, 5.835615, 3.994793], [12.257196, 7.083588, 5.243737], [3.372519, 7.130465, 16.237526], [10.09498, 8.42533, 15.481812], [10.094625, 5.837496, 14.580928], [3.372433, 7.130858, 13.62943], [10.095025, 8.425242, 12.733858], [10.094988, 5.837285, 11.835], [3.371753, 7.130344, 10.885936], [7.849705, 4.541059, 9.983025], [10.094835, 5.837374, 9.092779], [3.368095, 7.128446, 8.150858], [7.846205, 4.539885, 7.233856], [10.094196, 5.837744, 6.486942]]}, "relaxed_by_dft_angstrom": {"symbols": ["W", "W", "W", "W", "W", "W", "W", "W", "W", "Y", "W", "W", "W", "W", "W", "W", "W", "W", "W", "W", "W", "W", "W", "W", "W", "W", "W", "W", "W", "W", "W", "W", "W", "W", "W", "W", "W", "W", "W", "W", "W", "W", "W", "W", "W", "W", "W", "W", "W", "W", "W", "W", "W", "W", "W", "W", "W", "W", "W", "W", "W", "W", "W", "W", "W", "W", "W", "W", "W", "W", "W", "W", "W", "W", "W", "W", "W", "W", "W", "W", "W", "W", "W", "W", "W", "W", "W", "W", "W", "W", "W", "W", "W", "W", "W", "W"], "cell": [[8.96272, 0.0, 0.0], [4.48136, 7.761943, 0.0], [-2.24068, 1.293657, 22.683283]], "positions": [[3.374755, 1.952133, 17.485727], [5.62802, 3.241662, 18.718325], [7.857461, 4.543038, 19.475836], [3.376069, 1.960417, 20.368931], [5.615657, 3.2488, 21.327029], [7.857248, 4.544337, 22.229177], [1.135135, 0.661002, 0.462835], [3.348383, 1.938944, 1.371082], [5.616417, 3.248361, 2.220613], [1.134672, 0.661269, 3.816982], [3.523837, 2.04033, 3.987416], [5.615366, 3.248968, 5.121498], [5.608168, 3.253124, 16.234453], [3.374041, 4.542998, 15.480101], [3.37326, 1.955054, 14.581854], [5.613743, 3.249905, 13.624724], [3.373357, 4.543393, 12.736287], [3.373216, 1.955411, 11.835042], [5.613901, 3.249814, 10.887059], [1.132584, 0.662475, 9.996073], [3.374473, 1.956518, 9.09415], [5.614071, 3.249716, 8.093103], [1.132939, 0.66227, 7.279966], [3.329094, 1.930103, 6.474724], [5.618152, 5.837811, 17.485727], [7.856819, 7.129493, 18.722768], [10.097076, 8.422164, 19.475836], [5.611636, 5.832531, 20.368931], [7.857161, 7.129296, 21.327085], [10.095845, 8.421699, 22.229177], [3.378877, 4.540206, 0.434209], [5.616389, 5.867245, 1.371082], [7.894481, 7.107749, 2.309064], [3.360875, 4.550599, 3.18853], [5.616313, 5.664604, 3.987416], [7.939452, 7.081785, 5.258839], [7.855363, 7.130334, 16.236361], [5.61217, 8.425442, 15.487706], [5.614876, 5.837646, 14.581854], [7.855292, 7.130375, 13.633164], [5.612765, 8.425098, 12.738874], [5.614544, 5.837506, 11.835042], [7.857016, 7.129379, 10.89235], [3.382734, 4.537978, 9.98241], [5.614214, 5.835864, 9.09415], [7.862842, 7.126016, 8.163117], [3.379714, 4.539722, 7.234926], [5.6144, 5.88837, 6.474724], [-1.106956, 1.955473, 17.507794], [1.123678, 3.240977, 18.7191], [3.375647, 4.54207, 19.446433], [-1.105397, 1.954574, 20.396472], [1.136141, 3.248757, 21.32747], [3.375888, 4.541931, 22.223185], [5.61656, 0.664486, 0.434111], [7.884574, 1.93884, 1.370821], [10.097636, 3.291587, 2.309008], [5.61614, 0.644149, 3.188367], [7.708153, 2.040697, 3.987049], [10.096365, 3.345529, 5.258416], [1.138474, 3.254082, 16.235512], [7.853963, 4.541033, 15.486115], [7.85445, 1.956232, 14.589654], [1.132655, 3.250677, 13.629665], [7.854288, 4.542054, 12.737987], [7.854514, 1.956195, 11.835988], [1.132685, 3.252656, 10.892141], [5.614131, 0.673215, 9.982375], [7.854059, 1.956458, 9.094724], [1.132946, 3.25904, 8.162995], [5.614597, 0.66941, 7.235707], [7.899801, 1.930049, 6.474078], [1.131064, 5.837981, 17.483145], [3.376443, 7.142879, 18.7191], [5.617436, 8.422401, 19.476283], [1.140328, 5.832632, 20.368517], [3.375936, 7.128195, 21.32747], [5.618579, 8.421742, 22.229709], [7.854191, 4.540175, 0.434111], [10.097882, 5.835615, 1.355181], [12.300952, 7.107842, 2.309008], [7.871593, 4.550707, 3.188367], [10.097545, 5.835809, 3.993433], [12.253601, 7.081972, 5.258416], [3.372491, 7.123513, 16.235512], [10.097063, 8.426197, 15.486115], [10.094098, 5.8378, 14.580646], [3.37253, 7.130255, 13.629665], [10.096341, 8.425404, 12.737987], [10.094763, 5.837415, 11.832167], [3.370832, 7.129239, 10.892141], [7.845416, 4.537914, 9.982375], [10.095427, 5.837032, 9.09432], [3.365433, 7.125822, 8.162995], [7.848945, 4.539413, 7.235707], [10.095525, 5.836976, 6.48937]]}}, {"cell": "clean Σ5(310) tilt boundary", "k_mesh": [4, 3, 2], "energy_eV": -1122879.6833611936, "stress_GPa": [[5.3505, -0.0, -0.0], [-0.0, 3.3657, -0.0], [-0.0, -0.0, 0.2856]], "total_site_moment_bohr_magnetons": 0.0, "start_made_by": "relaxation in the learned potential PET-OMat", "start_angstrom": {"symbols": ["W", "W", "W", "W", "W", "W", "W", "W", "W", "W", "W", "W", "W", "W", "W", "W", "W", "W", "W", "W", "W", "W", "W", "W", "W", "W", "W", "W", "W", "W", "W", "W", "W", "W", "W", "W", "W", "W", "W", "W", "W", "W", "W", "W", "W", "W", "W", "W", "W", "W", "W", "W", "W", "W", "W", "W", "W", "W", "W", "W", "W", "W", "W", "W", "W", "W", "W", "W", "W", "W", "W", "W", "W", "W", "W", "W", "W", "W", "W", "W", "W", "W", "W", "W", "W", "W", "W", "W", "W", "W", "W", "W", "W", "W", "W", "W", "W", "W", "W", "W", "W", "W", "W", "W", "W", "W", "W", "W"], "cell": [[9.5064, 0.0, 0.0], [0.0, 10.020625, -0.0], [0.0, 0.0, 18.675206]], "positions": [[2.373036, 4.049415, 14.532093], [3.667235, 2.016267, 15.774028], [3.725442, 5.015273, 16.673245], [2.123932, 3.023642, 17.701114], [0.545757, 0.999343, 0.038928], [3.714557, 4.023416, 1.012449], [2.123932, 1.999118, 2.02547], [2.141042, 5.017799, 3.053339], [3.667235, 3.006492, 3.952556], [1.078836, 2.016267, 13.290159], [2.605029, 0.00496, 12.390942], [2.622139, 3.023642, 11.363073], [1.031514, 0.999343, 10.350052], [8.953514, 9.033728, 9.376531], [2.622139, 1.999118, 8.363511], [1.020629, 0.007487, 7.335642], [1.078836, 3.006492, 6.436425], [2.373036, 0.973344, 5.19449], [3.957436, 9.059728, 14.532093], [5.251635, 7.02658, 15.774028], [5.309842, 0.00496, 16.673245], [3.708332, 8.033954, 17.701114], [2.130157, 6.009656, 0.038928], [5.298957, 9.033728, 1.012449], [3.708332, 7.00943, 2.02547], [3.725442, 0.007487, 3.053339], [5.251635, 8.016805, 3.952556], [2.663236, 7.02658, 13.290159], [4.189429, 5.015273, 12.390942], [4.206539, 8.033954, 11.363073], [2.615914, 6.009656, 10.350052], [1.031514, 4.023416, 9.376531], [4.206539, 7.00943, 8.363511], [2.605029, 5.017799, 7.335642], [2.663236, 8.016805, 6.436425], [3.957436, 5.983657, 5.19449], [5.541836, 4.049415, 14.532093], [6.836035, 2.016267, 15.774028], [6.894242, 5.015273, 16.673245], [5.292732, 3.023642, 17.701114], [3.714557, 0.999343, 0.038928], [6.883357, 4.023416, 1.012449], [5.292732, 1.999118, 2.02547], [5.309842, 5.017799, 3.053339], [6.836035, 3.006492, 3.952556], [4.247636, 2.016267, 13.290159], [5.773829, 0.00496, 12.390942], [5.790939, 3.023642, 11.363073], [4.200314, 0.999343, 10.350052], [2.615914, 9.033728, 9.376531], [5.790939, 1.999118, 8.363511], [4.189429, 0.007487, 7.335642], [4.247636, 3.006492, 6.436425], [5.541836, 0.973344, 5.19449], [7.126236, 9.059728, 14.532093], [8.420435, 7.02658, 15.774028], [8.478642, 0.00496, 16.673245], [6.877132, 8.033954, 17.701114], [5.298957, 6.009656, 0.038928], [8.467757, 9.033728, 1.012449], [6.877132, 7.00943, 2.02547], [6.894242, 0.007487, 3.053339], [8.420435, 8.016805, 3.952556], [5.832036, 7.02658, 13.290159], [7.358229, 5.015273, 12.390942], [7.375339, 8.033954, 11.363073], [5.784714, 6.009656, 10.350052], [4.200314, 4.023416, 9.376531], [7.375339, 7.00943, 8.363511], [5.773829, 5.017799, 7.335642], [5.832036, 8.016805, 6.436425], [7.126236, 5.983657, 5.19449], [8.710636, 4.049415, 14.532093], [0.498435, 2.016267, 15.774028], [0.556642, 5.015273, 16.673245], [8.461532, 3.023642, 17.701114], [6.883357, 0.999343, 0.038928], [0.545757, 4.023416, 1.012449], [8.461532, 1.999118, 2.02547], [8.478642, 5.017799, 3.053339], [0.498435, 3.006492, 3.952556], [7.416436, 2.016267, 13.290159], [8.942629, 0.00496, 12.390942], [8.959739, 3.023642, 11.363073], [7.369114, 0.999343, 10.350052], [5.784714, 9.033728, 9.376531], [8.959739, 1.999118, 8.363511], [7.358229, 0.007487, 7.335642], [7.416436, 3.006492, 6.436425], [8.710636, 0.973344, 5.19449], [0.788636, 9.059728, 14.532093], [2.082835, 7.02658, 15.774028], [2.141042, 0.00496, 16.673245], [0.539532, 8.033954, 17.701114], [8.467757, 6.009656, 0.038928], [2.130157, 9.033728, 1.012449], [0.539532, 7.00943, 2.02547], [0.556642, 0.007487, 3.053339], [2.082835, 8.016805, 3.952556], [9.000836, 7.02658, 13.290159], [1.020629, 5.015273, 12.390942], [1.037739, 8.033954, 11.363073], [8.953514, 6.009656, 10.350052], [7.369114, 4.023416, 9.376531], [1.037739, 7.00943, 8.363511], [8.942629, 5.017799, 7.335642], [9.000836, 8.016805, 6.436425], [0.788636, 5.983657, 5.19449]]}, "relaxed_by_dft_angstrom": {"symbols": ["W", "W", "W", "W", "W", "W", "W", "W", "W", "W", "W", "W", "W", "W", "W", "W", "W", "W", "W", "W", "W", "W", "W", "W", "W", "W", "W", "W", "W", "W", "W", "W", "W", "W", "W", "W", "W", "W", "W", "W", "W", "W", "W", "W", "W", "W", "W", "W", "W", "W", "W", "W", "W", "W", "W", "W", "W", "W", "W", "W", "W", "W", "W", "W", "W", "W", "W", "W", "W", "W", "W", "W", "W", "W", "W", "W", "W", "W", "W", "W", "W", "W", "W", "W", "W", "W", "W", "W", "W", "W", "W", "W", "W", "W", "W", "W", "W", "W", "W", "W", "W", "W", "W", "W", "W", "W", "W", "W"], "cell": [[9.5064, 0.0, 0.0], [0.0, 10.020625, 0.0], [0.0, 0.0, 18.675206]], "positions": [[2.373036, 4.037517, 14.532093], [3.594431, 2.003115, 15.765223], [3.662428, 5.007804, 16.67887], [2.076861, 3.022158, 17.704202], [0.490946, 1.002311, 0.036377], [3.659746, 4.020448, 1.015001], [2.076861, 2.000601, 2.022382], [2.078028, 5.025268, 3.047714], [3.594431, 3.019645, 3.961361], [1.15164, 2.003115, 13.298964], [2.668043, -0.002508, 12.385317], [2.66921, 3.022158, 11.359985], [1.086325, 1.002311, 10.352604], [9.008325, 9.030761, 9.37398], [2.66921, 2.000601, 8.366599], [1.083643, 0.014955, 7.341267], [1.15164, 3.019645, 6.42762], [2.373036, 0.985242, 5.19449], [3.957436, 9.047829, 14.532093], [5.178831, 7.013427, 15.765223], [5.246828, -0.002508, 16.67887], [3.661261, 8.032471, 17.704202], [2.075346, 6.012623, 0.036377], [5.244146, 9.030761, 1.015001], [3.661261, 7.010914, 2.022382], [3.662428, 0.014955, 3.047714], [5.178831, 8.029957, 3.961361], [2.73604, 7.013427, 13.298964], [4.252443, 5.007804, 12.385317], [4.25361, 8.032471, 11.359985], [2.670725, 6.012623, 10.352604], [1.086325, 4.020448, 9.37398], [4.25361, 7.010914, 8.366599], [2.668043, 5.025268, 7.341267], [2.73604, 8.029957, 6.42762], [3.957436, 5.995555, 5.19449], [5.541836, 4.037517, 14.532093], [6.763231, 2.003115, 15.765223], [6.831228, 5.007804, 16.67887], [5.245661, 3.022158, 17.704202], [3.659746, 1.002311, 0.036377], [6.828546, 4.020448, 1.015001], [5.245661, 2.000601, 2.022382], [5.246828, 5.025268, 3.047714], [6.763231, 3.019645, 3.961361], [4.32044, 2.003115, 13.298964], [5.836843, -0.002508, 12.385317], [5.83801, 3.022158, 11.359985], [4.255125, 1.002311, 10.352604], [2.670725, 9.030761, 9.37398], [5.83801, 2.000601, 8.366599], [4.252443, 0.014955, 7.341267], [4.32044, 3.019645, 6.42762], [5.541836, 0.985242, 5.19449], [7.126236, 9.047829, 14.532093], [8.347631, 7.013427, 15.765223], [8.415628, -0.002508, 16.67887], [6.830061, 8.032471, 17.704202], [5.244146, 6.012623, 0.036377], [8.412946, 9.030761, 1.015001], [6.830061, 7.010914, 2.022382], [6.831228, 0.014955, 3.047714], [8.347631, 8.029957, 3.961361], [5.90484, 7.013427, 13.298964], [7.421243, 5.007804, 12.385317], [7.42241, 8.032471, 11.359985], [5.839525, 6.012623, 10.352604], [4.255125, 4.020448, 9.37398], [7.42241, 7.010914, 8.366599], [5.836843, 5.025268, 7.341267], [5.90484, 8.029957, 6.42762], [7.126236, 5.995555, 5.19449], [8.710636, 4.037517, 14.532093], [0.425631, 2.003115, 15.765223], [0.493628, 5.007804, 16.67887], [8.414461, 3.022158, 17.704202], [6.828546, 1.002311, 0.036377], [0.490946, 4.020448, 1.015001], [8.414461, 2.000601, 2.022382], [8.415628, 5.025268, 3.047714], [0.425631, 3.019645, 3.961361], [7.48924, 2.003115, 13.298964], [9.005643, -0.002508, 12.385317], [9.00681, 3.022158, 11.359985], [7.423925, 1.002311, 10.352604], [5.839525, 9.030761, 9.37398], [9.00681, 2.000601, 8.366599], [7.421243, 0.014955, 7.341267], [7.48924, 3.019645, 6.42762], [8.710636, 0.985242, 5.19449], [0.788636, 9.047829, 14.532093], [2.010031, 7.013427, 15.765223], [2.078028, -0.002508, 16.67887], [0.492461, 8.032471, 17.704202], [8.412946, 6.012623, 0.036377], [2.075346, 9.030761, 1.015001], [0.492461, 7.010914, 2.022382], [0.493628, 0.014955, 3.047714], [2.010031, 8.029957, 3.961361], [9.07364, 7.013427, 13.298964], [1.083643, 5.007804, 12.385317], [1.08481, 8.032471, 11.359985], [9.008325, 6.012623, 10.352604], [7.423925, 4.020448, 9.37398], [1.08481, 7.010914, 8.366599], [9.005643, 5.025268, 7.341267], [9.07364, 8.029957, 6.42762], [0.788636, 5.995555, 5.19449]]}}, {"cell": "Σ5(310) tilt boundary with one Y", "site": "in place of one W, 0.2 Å from site 2, 14 neighbours at 2.76–3.41 Å and the next at 4.13", "energy_from_the_grain_eV": -1.349, "k_mesh": [4, 3, 2], "energy_eV": -1116341.093081883, "stress_GPa": [[4.1822, 0.0, -0.0014], [0.0, 2.2862, 0.0], [-0.0014, 0.0, -1.3957]], "total_site_moment_bohr_magnetons": 0.0, "start_made_by": "relaxation in the learned potential PET-OMat", "start_angstrom": {"symbols": ["W", "W", "W", "W", "W", "W", "W", "W", "W", "W", "W", "W", "W", "W", "W", "W", "W", "W", "W", "W", "W", "W", "W", "W", "W", "W", "W", "W", "W", "W", "W", "W", "W", "W", "W", "W", "W", "W", "W", "W", "W", "W", "W", "W", "W", "W", "W", "W", "W", "W", "W", "W", "W", "W", "W", "W", "W", "W", "W", "W", "W", "W", "W", "W", "W", "W", "W", "W", "W", "W", "W", "Y", "W", "W", "W", "W", "W", "W", "W", "W", "W", "W", "W", "W", "W", "W", "W", "W", "W", "W", "W", "W", "W", "W", "W", "W", "W", "W", "W", "W", "W", "W", "W", "W", "W", "W", "W", "W"], "cell": [[9.5064, 0.0, 0.0], [0.0, 10.020625, 0.0], [0.0, 0.0, 18.675206]], "positions": [[2.374177, 4.041401, 14.537868], [3.598523, 2.005346, 15.768897], [3.667997, 5.010895, 16.676171], [2.084105, 3.023507, 17.694272], [0.500916, 1.00841, 0.034766], [3.663376, 4.022725, 1.009965], [2.085525, 2.015444, 2.021713], [2.083213, 5.033594, 3.044611], [3.601471, 3.02065, 3.965394], [1.14983, 2.005346, 13.306841], [2.663613, 0.000357, 12.397125], [2.664247, 3.023507, 11.381464], [1.082165, 1.006721, 10.365184], [9.002979, 9.033033, 9.391258], [2.662827, 2.015444, 8.378817], [1.07895, 0.019616, 7.35112], [1.146883, 3.02065, 6.435137], [2.374177, 0.997688, 5.200265], [3.957566, 9.053333, 14.537352], [5.180921, 7.018458, 15.766755], [5.251915, 0.000453, 16.678411], [3.667406, 8.038655, 17.701461], [2.083714, 6.017592, 0.0301], [5.251774, 9.033033, 1.009274], [3.670828, 7.019462, 2.013612], [3.669404, 0.019616, 3.049411], [5.165206, 8.045035, 3.968778], [2.733191, 7.018156, 13.307959], [4.246724, 5.010944, 12.401137], [4.248845, 8.039331, 11.375482], [2.664639, 6.017592, 10.370432], [1.084977, 4.022725, 9.390567], [4.233403, 7.023501, 8.395615], [2.665141, 5.033594, 7.355919], [2.719878, 8.040836, 6.439914], [3.9269, 6.019304, 5.188565], [5.541625, 4.037008, 14.536988], [6.767488, 2.003602, 15.767675], [6.837361, 5.011613, 16.668925], [5.249726, 3.023941, 17.699028], [3.666188, 1.006721, 0.035347], [6.829635, 4.013862, 0.986486], [5.252026, 1.98964, 2.012685], [5.212247, 5.00158, 2.97888], [6.772963, 2.983174, 3.941579], [4.316333, 2.004749, 13.306465], [5.831752, 0.001288, 12.3988], [5.834398, 3.023978, 11.378127], [4.247437, 1.00841, 10.365766], [2.662332, 9.037784, 9.388721], [5.830685, 1.988918, 8.389698], [4.240388, 0.028728, 7.354414], [4.328654, 3.036802, 6.434379], [5.536138, 0.983274, 5.195498], [7.127377, 9.054321, 14.537868], [8.351641, 7.019209, 15.763607], [8.423002, 0.001288, 16.676937], [6.83592, 8.036679, 17.701335], [5.251174, 6.019672, 0.018354], [8.422205, 9.034374, 1.00266], [6.841465, 7.015177, 2.012657], [6.838397, 0.010499, 3.044362], [8.432953, 8.087182, 3.922864], [5.903113, 7.019209, 13.312131], [7.417393, 5.011613, 12.406812], [7.418833, 8.036679, 11.374401], [5.836135, 6.022959, 10.39284], [4.251018, 4.024381, 9.395357], [7.413288, 7.015177, 8.387873], [5.799043, 5.007625, 7.476132], [5.821801, 8.087182, 6.477668], [7.127377, 5.851762, 5.200265], [8.713129, 4.037008, 14.538749], [0.43202, 2.004749, 15.769273], [0.50163, 5.010944, 16.6746], [8.420354, 3.023978, 17.69761], [6.835866, 1.00059, 0.030747], [0.497335, 4.024381, 1.005175], [8.424068, 1.988918, 2.010833], [8.455711, 5.007625, 2.924399], [0.4197, 3.036802, 3.966152], [7.487266, 2.003602, 13.308062], [9.002839, 0.000453, 12.397326], [9.005027, 3.023941, 11.376708], [7.418887, 1.00059, 10.369785], [5.832548, 9.034374, 9.397872], [9.002726, 1.98964, 8.387846], [7.416356, 0.010499, 7.356168], [7.481791, 2.983174, 6.458952], [8.718616, 0.983274, 5.205032], [0.790788, 9.053333, 14.538385], [2.015163, 7.018156, 15.767779], [2.084741, 0.000357, 16.678612], [0.499507, 8.039331, 17.700254], [8.418618, 6.022959, 0.007692], [2.086021, 9.037784, 1.011811], [0.51495, 7.023501, 2.004916], [0.507966, 0.028728, 3.046116], [2.028476, 8.040836, 3.960618], [9.073833, 7.018458, 13.308982], [1.080356, 5.010895, 12.399566], [1.080946, 8.038655, 11.374276], [9.003579, 6.019672, 10.382177], [7.425118, 4.013862, 9.414046], [1.077525, 7.019462, 8.386918], [9.042507, 5.00158, 7.421651], [9.089548, 8.045035, 6.431753], [0.821454, 6.019304, 5.211965]]}, "relaxed_by_dft_angstrom": {"symbols": ["W", "W", "W", "W", "W", "W", "W", "W", "W", "W", "W", "W", "W", "W", "W", "W", "W", "W", "W", "W", "W", "W", "W", "W", "W", "W", "W", "W", "W", "W", "W", "W", "W", "W", "W", "W", "W", "W", "W", "W", "W", "W", "W", "W", "W", "W", "W", "W", "W", "W", "W", "W", "W", "W", "W", "W", "W", "W", "W", "W", "W", "W", "W", "W", "W", "W", "W", "W", "W", "W", "W", "Y", "W", "W", "W", "W", "W", "W", "W", "W", "W", "W", "W", "W", "W", "W", "W", "W", "W", "W", "W", "W", "W", "W", "W", "W", "W", "W", "W", "W", "W", "W", "W", "W", "W", "W", "W", "W"], "cell": [[9.5064, 0.0, 0.0], [0.0, 10.020625, 0.0], [0.0, 0.0, 18.675206]], "positions": [[2.374177, 4.043536, 14.537869], [3.585246, 2.005078, 15.766825], [3.659983, 5.010124, 16.678641], [2.07304, 3.024274, 17.693925], [0.488565, 1.009881, 0.036485], [3.651554, 4.023892, 1.012886], [2.069777, 2.011783, 2.024342], [2.071115, 5.035983, 3.045427], [3.588909, 3.021581, 3.965725], [1.163107, 2.005078, 13.308912], [2.673208, -0.00089, 12.397933], [2.675314, 3.024274, 11.381812], [1.09453, 1.006331, 10.364196], [9.014481, 9.031809, 9.394092], [2.678576, 2.011783, 8.376189], [1.089525, 0.018952, 7.352409], [1.159444, 3.021581, 6.434806], [2.374177, 0.993091, 5.200266], [3.956193, 9.052008, 14.537109], [5.169697, 7.01744, 15.764312], [5.241429, 0.000169, 16.677591], [3.655863, 8.03901, 17.699888], [2.070502, 6.018741, 0.028588], [5.240273, 9.031809, 1.006439], [3.655822, 7.017909, 2.011131], [3.658828, 0.018952, 3.048122], [5.157095, 8.043428, 3.968748], [2.743232, 7.016307, 13.309721], [4.253725, 5.009485, 12.399445], [4.2594, 8.040509, 11.377046], [2.677851, 6.018741, 10.371943], [1.096799, 4.023892, 9.387645], [4.250064, 7.023761, 8.393325], [2.677238, 5.035983, 7.355104], [2.736353, 8.040996, 6.437437], [3.914845, 6.008033, 5.187623], [5.541751, 4.037149, 14.535117], [6.75423, 2.003681, 15.766176], [6.82918, 5.011614, 16.668699], [5.23877, 3.023225, 17.697371], [3.653823, 1.006331, 0.036335], [6.816902, 4.011405, 0.985932], [5.237736, 1.986263, 2.011873], [5.208251, 5.004966, 2.984485], [6.757944, 2.978921, 3.938176], [4.328611, 2.00544, 13.307371], [5.840412, 0.001645, 12.400849], [5.846652, 3.0247, 11.380017], [4.259788, 1.009881, 10.364046], [2.674584, 9.035525, 9.387554], [5.842544, 1.988336, 8.389943], [4.251047, 0.028111, 7.354438], [4.348536, 3.049229, 6.426231], [5.532576, 0.980015, 5.195051], [7.127377, 9.04854, 14.537869], [8.341605, 7.02013, 15.76206], [8.414341, 0.001645, 16.674888], [6.824481, 8.039046, 17.695217], [5.239517, 6.019862, 0.017879], [8.411306, 9.034948, 0.998512], [6.825745, 7.015417, 2.006263], [6.827251, 0.013145, 3.045733], [8.416145, 8.098858, 3.920095], [5.913148, 7.02013, 13.313677], [7.425574, 5.011614, 12.407038], [7.430273, 8.039046, 11.38052], [5.850043, 6.025914, 10.395591], [4.264251, 4.025965, 9.392316], [7.429009, 7.015417, 8.394268], [5.816793, 5.010335, 7.485319], [5.838609, 8.098858, 6.480437], [7.127377, 5.845922, 5.200266], [8.713003, 4.037149, 14.54062], [0.419742, 2.00544, 15.768366], [0.494629, 5.009485, 16.676293], [8.408101, 3.0247, 17.69572], [6.822994, 1.000249, 0.029923], [0.484102, 4.025965, 1.008215], [8.41221, 1.988336, 2.010588], [8.437961, 5.010335, 2.915212], [0.399817, 3.049229, 3.9743], [7.500523, 2.003681, 13.309561], [9.013324, 0.000169, 12.398146], [9.015983, 3.023225, 11.378366], [7.431759, 1.000249, 10.370608], [5.843447, 9.034948, 9.402019], [9.017017, 1.986263, 8.388658], [7.427503, 0.013145, 7.354798], [7.496809, 2.978921, 6.462355], [8.722177, 0.980015, 5.20548], [0.79216, 9.052008, 14.538628], [2.005122, 7.016307, 15.766017], [2.075145, -0.00089, 16.677804], [0.488954, 8.040509, 17.698691], [8.40471, 6.025914, 0.00494], [2.073769, 9.035525, 1.012977], [0.498289, 7.023761, 2.007206], [0.497306, 0.028111, 3.046093], [2.012, 8.040996, 3.963094], [9.085056, 7.01744, 13.311425], [1.088371, 5.010124, 12.397096], [1.09249, 8.03901, 11.375849], [9.015236, 6.019862, 10.382652], [7.437852, 4.011405, 9.414599], [1.092531, 7.017909, 8.389401], [9.046502, 5.004966, 7.416046], [9.097659, 8.043428, 6.431783], [0.833508, 6.008033, 5.212908]]}}, {"cell": "Σ5(310) tilt boundary with one Y", "site": "in place of one W, 0.3 Å from site 1, with like sites only 2.57 Å apart, 13 neighbours at 2.58–3.33 Å and the next at 3.73", "energy_from_the_grain_eV": -0.831, "k_mesh": [4, 3, 2], "energy_eV": -1116340.5837959014, "stress_GPa": [[4.3316, 0.2247, -0.1536], [0.2247, 2.2833, 0.7249], [-0.1536, 0.7249, -1.1891]], "total_site_moment_bohr_magnetons": 0.0, "start_made_by": "relaxation in the learned potential PET-OMat", "start_angstrom": {"symbols": ["W", "W", "W", "W", "W", "W", "W", "W", "W", "W", "W", "W", "W", "W", "W", "W", "W", "W", "W", "W", "W", "W", "W", "W", "W", "W", "W", "W", "W", "W", "W", "W", "W", "W", "W", "W", "W", "W", "W", "W", "W", "W", "W", "W", "W", "W", "W", "W", "W", "W", "W", "W", "W", "W", "W", "W", "W", "W", "W", "W", "W", "W", "W", "W", "W", "W", "W", "W", "W", "W", "W", "W", "W", "W", "W", "W", "W", "W", "W", "W", "W", "W", "W", "W", "W", "W", "W", "W", "W", "W", "W", "Y", "W", "W", "W", "W", "W", "W", "W", "W", "W", "W", "W", "W", "W", "W", "W", "W"], "cell": [[9.5064, 0.0, 0.0], [0.0, 10.020625, 0.0], [0.0, 0.0, 18.675206]], "positions": [[2.402822, 3.920027, 14.543508], [3.619398, 1.948934, 15.784849], [3.710196, 4.91197, 16.728335], [2.088607, 2.975622, 17.736534], [0.494185, 0.981208, 0.054763], [3.663337, 3.989459, 1.046425], [2.079168, 1.977673, 2.043397], [2.079317, 5.011357, 3.061292], [3.59782, 3.008915, 3.974303], [1.119696, 2.021613, 13.280198], [2.664864, 0.055543, 12.356416], [2.670255, 3.060997, 11.360904], [1.086411, 1.039428, 10.338228], [9.00454, 9.058492, 9.356879], [2.673164, 2.026592, 8.366379], [1.080607, 0.033596, 7.337487], [1.156071, 3.036534, 6.435795], [2.375923, 0.989615, 5.203474], [3.989529, 9.102981, 14.50202], [5.20255, 6.988731, 15.798778], [5.259585, -0.027275, 16.700182], [3.675537, 8.004974, 17.735864], [2.07475, 5.987035, 0.039773], [5.241126, 9.001975, 1.023877], [3.659218, 6.986264, 2.04405], [3.660699, -0.000969, 3.062492], [5.178749, 8.021119, 3.967109], [2.75449, 7.12537, 13.126545], [4.259222, 5.038069, 12.396151], [4.267012, 8.073406, 11.327946], [2.6728, 6.036209, 10.336531], [1.088873, 4.048724, 9.384138], [4.258658, 7.030996, 8.366138], [2.669377, 5.041777, 7.34672], [2.740881, 8.043498, 6.429297], [3.960014, 5.998103, 5.207442], [5.55796, 4.041898, 14.543826], [6.772364, 1.990565, 15.775931], [6.827029, 4.97687, 16.709589], [5.258357, 2.991574, 17.728267], [3.660287, 0.975845, 0.056632], [6.829469, 3.99549, 1.040286], [5.248485, 1.975969, 2.039793], [5.246922, 5.010625, 3.071028], [6.766138, 3.010731, 3.972114], [4.316891, 2.017853, 13.302004], [5.839709, 0.03086, 12.379867], [5.839509, 3.055551, 11.369643], [4.25967, 1.033855, 10.347797], [2.673566, 9.063495, 9.352822], [5.840396, 2.026954, 8.368274], [4.252513, 0.034419, 7.339224], [4.325897, 3.037854, 6.434853], [5.544744, 0.990689, 5.202428], [7.131023, 9.068342, 14.533699], [8.286494, 6.997366, 15.767749], [8.421538, -0.017798, 16.692157], [6.829172, 8.007765, 17.72361], [5.244611, 5.984368, 0.064344], [8.416191, 9.006063, 1.028533], [6.828277, 6.99208, 2.03979], [6.830326, 0.001437, 3.071878], [8.348174, 8.020521, 3.967928], [5.895312, 7.046832, 13.311009], [7.429599, 5.048047, 12.412094], [7.417222, 8.059286, 11.35606], [5.844785, 6.036401, 10.360959], [4.257692, 4.046001, 9.382498], [7.425251, 7.029386, 8.36793], [5.838756, 5.042988, 7.352174], [5.909664, 8.042408, 6.428378], [7.127582, 5.996563, 5.206601], [8.735467, 4.060028, 14.548219], [0.446628, 1.975664, 15.770372], [0.437648, 4.904026, 16.781488], [8.418867, 2.995497, 17.730595], [6.830175, 0.966855, 0.058182], [0.492704, 3.988994, 1.056638], [8.415645, 1.977358, 2.039519], [8.416712, 5.010385, 3.071708], [0.4278, 3.007639, 3.976715], [7.487186, 2.035734, 13.303197], [8.990516, 0.036332, 12.34419], [9.002946, 3.063532, 11.360614], [7.421837, 1.035038, 10.34612], [5.849115, 9.06069, 9.358919], [9.0077, 2.026224, 8.3657], [7.419254, 0.033194, 7.342202], [7.493743, 3.03636, 6.433451], [8.712046, 0.987864, 5.201855], [0.759497, 9.272428, 14.46765], [1.926156, 6.861011, 15.571408], [2.085944, -0.041222, 16.708238], [0.465162, 8.013103, 17.742558], [8.403374, 5.988722, 0.070898], [2.076795, 9.003063, 1.035175], [0.4924, 6.98751, 2.045774], [0.4941, -0.000319, 3.062703], [2.010003, 8.017938, 3.971226], [9.079125, 7.091047, 13.299057], [1.095607, 5.047769, 12.421028], [1.072757, 8.077453, 11.320009], [9.010477, 6.040693, 10.361224], [7.425937, 4.046669, 9.383954], [1.086347, 7.030084, 8.364014], [9.005906, 5.042296, 7.352193], [9.077076, 8.04126, 6.427922], [0.790217, 5.993839, 5.207311]]}, "relaxed_by_dft_angstrom": {"symbols": ["W", "W", "W", "W", "W", "W", "W", "W", "W", "W", "W", "W", "W", "W", "W", "W", "W", "W", "W", "W", "W", "W", "W", "W", "W", "W", "W", "W", "W", "W", "W", "W", "W", "W", "W", "W", "W", "W", "W", "W", "W", "W", "W", "W", "W", "W", "W", "W", "W", "W", "W", "W", "W", "W", "W", "W", "W", "W", "W", "W", "W", "W", "W", "W", "W", "W", "W", "W", "W", "W", "W", "W", "W", "W", "W", "W", "W", "W", "W", "W", "W", "W", "W", "W", "W", "W", "W", "W", "W", "W", "W", "Y", "W", "W", "W", "W", "W", "W", "W", "W", "W", "W", "W", "W", "W", "W", "W", "W"], "cell": [[9.5064, 0.0, 0.0], [0.0, 10.020625, 0.0], [0.0, 0.0, 18.675206]], "positions": [[2.421499, 3.934085, 14.537697], [3.609994, 1.937783, 15.785079], [3.723398, 4.905484, 16.73452], [2.090185, 2.973538, 17.736761], [0.498622, 0.977194, 0.056508], [3.666318, 3.988487, 1.048147], [2.081213, 1.974858, 2.045452], [2.080152, 5.006064, 3.066044], [3.597305, 3.003694, 3.975375], [1.123296, 2.025989, 13.278956], [2.660697, 0.063123, 12.354086], [2.668408, 3.066815, 11.36098], [1.084486, 1.043402, 10.33564], [9.000093, 9.062151, 9.355318], [2.670049, 2.030082, 8.365278], [1.077928, 0.036449, 7.337877], [1.153821, 3.038341, 6.437006], [2.370035, 0.989909, 5.204472], [4.00373, 9.113878, 14.505607], [5.211476, 6.979357, 15.797383], [5.260885, -0.032047, 16.70454], [3.67992, 8.000792, 17.743935], [2.080972, 5.983323, 0.044034], [5.245305, 9.001023, 1.028914], [3.659893, 6.980127, 2.048108], [3.662041, -0.004851, 3.065595], [5.179011, 8.015748, 3.967088], [2.733227, 7.131065, 13.12888], [4.25109, 5.047277, 12.415128], [4.255176, 8.074627, 11.334821], [2.667706, 6.040276, 10.337757], [1.084906, 4.052256, 9.383557], [4.255848, 7.035508, 8.367041], [2.663779, 5.045182, 7.34667], [2.743602, 8.04455, 6.428917], [3.955836, 5.996779, 5.206549], [5.569279, 4.027914, 14.538122], [6.779398, 1.982906, 15.781473], [6.838831, 4.973557, 16.704518], [5.26034, 2.987453, 17.728474], [3.663656, 0.973182, 0.060258], [6.834799, 3.99492, 1.039203], [5.251483, 1.974284, 2.040475], [5.249327, 5.006933, 3.072634], [6.768382, 3.008485, 3.96924], [4.310676, 2.015216, 13.300589], [5.838428, 0.036989, 12.375536], [5.835489, 3.061239, 11.373017], [4.254417, 1.03697, 10.347029], [2.667858, 9.066387, 9.355539], [5.836551, 2.031221, 8.368553], [4.249537, 0.038412, 7.339412], [4.323497, 3.041174, 6.436601], [5.536097, 0.997857, 5.202441], [7.136234, 9.075277, 14.524199], [8.291449, 6.992667, 15.763713], [8.425357, -0.022856, 16.695431], [6.834218, 8.006245, 17.721784], [5.251895, 5.98365, 0.067533], [8.420352, 9.005217, 1.031505], [6.830762, 6.988116, 2.037415], [6.832768, -0.005175, 3.078801], [8.353077, 8.012875, 3.965596], [5.893549, 7.056602, 13.307298], [7.423132, 5.05059, 12.410318], [7.408878, 8.063802, 11.348498], [5.837118, 6.038684, 10.360413], [4.2535, 4.051473, 9.386278], [7.421115, 7.032606, 8.364788], [5.832296, 5.04652, 7.351269], [5.912251, 8.046235, 6.422676], [7.121625, 5.993026, 5.205741], [8.749859, 4.056298, 14.540584], [0.452906, 1.975467, 15.776936], [0.451299, 4.896843, 16.778347], [8.421718, 2.991495, 17.732563], [6.835443, 0.962848, 0.062118], [0.497581, 3.988404, 1.059466], [8.41794, 1.973794, 2.041342], [8.417901, 5.006366, 3.071796], [0.429227, 3.002215, 3.978315], [7.483894, 2.033013, 13.305799], [8.987654, 0.045658, 12.338376], [9.001441, 3.068353, 11.361471], [7.416975, 1.040761, 10.343864], [5.843577, 9.063925, 9.358323], [9.004268, 2.030026, 8.36446], [7.415477, 0.03715, 7.344676], [7.491149, 3.035812, 6.432114], [8.706725, 0.986073, 5.201746], [0.765207, 9.259191, 14.440502], [1.950306, 6.855178, 15.569123], [2.087515, -0.049727, 16.713215], [0.468942, 8.004595, 17.744718], [8.408378, 5.987429, 0.069856], [2.079508, 8.999509, 1.037515], [0.495042, 6.983882, 2.048657], [0.495563, -0.004254, 3.065019], [2.012319, 8.013571, 3.97515], [9.050249, 7.104137, 13.28491], [1.086897, 5.054091, 12.415578], [1.067568, 8.081141, 11.318995], [9.004301, 6.04416, 10.358336], [7.422709, 4.051439, 9.385587], [1.082499, 7.031721, 8.36296], [8.999857, 5.047221, 7.349401], [9.078949, 8.046786, 6.423396], [0.783533, 5.994928, 5.206714]]}}, {"cell": "clean Σ5(210) tilt boundary", "k_mesh": [4, 5, 2], "energy_eV": -873348.3189772194, "stress_GPa": [[3.3706, -0.0, -0.0], [-0.0, 5.5311, -0.2072], [-0.0, -0.2072, -0.4242]], "total_site_moment_bohr_magnetons": 0.0, "start_made_by": "relaxation in the learned potential PET-OMat", "start_angstrom": {"symbols": ["W", "W", "W", "W", "W", "W", "W", "W", "W", "W", "W", "W", "W", "W", "W", "W", "W", "W", "W", "W", "W", "W", "W", "W", "W", "W", "W", "W", "W", "W", "W", "W", "W", "W", "W", "W", "W", "W", "W", "W", "W", "W", "W", "W", "W", "W", "W", "W", "W", "W", "W", "W", "W", "W", "W", "W", "W", "W", "W", "W", "W", "W", "W", "W", "W", "W", "W", "W", "W", "W", "W", "W", "W", "W", "W", "W", "W", "W", "W", "W", "W", "W", "W", "W"], "cell": [[9.5064, 0.0, 0.0], [0.0, 7.085652, -0.0], [0.0, 3.306638, 20.520443]], "positions": [[3.970209, 3.600212, 15.519647], [0.779628, 8.123897, 16.835357], [2.358479, 5.814654, 17.08991], [0.761426, 3.705088, 18.057112], [2.355851, 8.637612, 18.879548], [0.770476, 6.485884, 19.421484], [2.352271, 4.395196, 20.117152], [0.767871, 5.997324, 0.43363], [2.354876, 3.906635, 1.129298], [0.771451, 1.754907, 1.671234], [2.345826, 6.687431, 2.49367], [0.774079, 4.577866, 3.460872], [2.364028, 2.268622, 3.715425], [8.723409, 6.792307, 5.031135], [2.373225, 8.440734, 14.781387], [0.788469, 6.260238, 14.281491], [2.377151, 4.167662, 13.43645], [0.790632, 9.103131, 12.713477], [2.374877, 6.957608, 12.073892], [0.790309, 4.85036, 11.343354], [2.374733, 2.725587, 10.60598], [0.790333, 7.666932, 9.944802], [2.374709, 5.542159, 9.207428], [0.790477, 3.434911, 8.47689], [2.375032, 1.289388, 7.837305], [0.792751, 6.224857, 7.114332], [2.372869, 4.132281, 6.269291], [0.788825, 1.951785, 5.769395], [7.139009, 3.600212, 15.519647], [3.948428, 8.123897, 16.835357], [5.527279, 5.814654, 17.08991], [3.930226, 3.705088, 18.057112], [5.524651, 8.637612, 18.879548], [3.939276, 6.485884, 19.421484], [5.521071, 4.395196, 20.117152], [3.936671, 5.997324, 0.43363], [5.523676, 3.906635, 1.129298], [3.940251, 1.754907, 1.671234], [5.514626, 6.687431, 2.49367], [3.942879, 4.577866, 3.460872], [5.532828, 2.268622, 3.715425], [2.385809, 6.792307, 5.031135], [5.542025, 8.440734, 14.781387], [3.957269, 6.260238, 14.281491], [5.545951, 4.167662, 13.43645], [3.959432, 9.103131, 12.713477], [5.543677, 6.957608, 12.073892], [3.959109, 4.85036, 11.343354], [5.543533, 2.725587, 10.60598], [3.959133, 7.666932, 9.944802], [5.543509, 5.542159, 9.207428], [3.959277, 3.434911, 8.47689], [5.543832, 1.289388, 7.837305], [3.961551, 6.224857, 7.114332], [5.541669, 4.132281, 6.269291], [3.957625, 1.951785, 5.769395], [0.801409, 3.600212, 15.519647], [7.117228, 8.123897, 16.835357], [8.696079, 5.814654, 17.08991], [7.099026, 3.705088, 18.057112], [8.693451, 8.637612, 18.879548], [7.108076, 6.485884, 19.421484], [8.689871, 4.395196, 20.117152], [7.105471, 5.997324, 0.43363], [8.692476, 3.906635, 1.129298], [7.109051, 1.754907, 1.671234], [8.683426, 6.687431, 2.49367], [7.111679, 4.577866, 3.460872], [8.701628, 2.268622, 3.715425], [5.554609, 6.792307, 5.031135], [8.710825, 8.440734, 14.781387], [7.126069, 6.260238, 14.281491], [8.714751, 4.167662, 13.43645], [7.128232, 9.103131, 12.713477], [8.712477, 6.957608, 12.073892], [7.127909, 4.85036, 11.343354], [8.712333, 2.725587, 10.60598], [7.127933, 7.666932, 9.944802], [8.712309, 5.542159, 9.207428], [7.128077, 3.434911, 8.47689], [8.712632, 1.289388, 7.837305], [7.130351, 6.224857, 7.114332], [8.710469, 4.132281, 6.269291], [7.126425, 1.951785, 5.769395]]}, "relaxed_by_dft_angstrom": {"symbols": ["W", "W", "W", "W", "W", "W", "W", "W", "W", "W", "W", "W", "W", "W", "W", "W", "W", "W", "W", "W", "W", "W", "W", "W", "W", "W", "W", "W", "W", "W", "W", "W", "W", "W", "W", "W", "W", "W", "W", "W", "W", "W", "W", "W", "W", "W", "W", "W", "W", "W", "W", "W", "W", "W", "W", "W", "W", "W", "W", "W", "W", "W", "W", "W", "W", "W", "W", "W", "W", "W", "W", "W", "W", "W", "W", "W", "W", "W", "W", "W", "W", "W", "W", "W"], "cell": [[9.5064, 0.0, 0.0], [0.0, 7.085652, 0.0], [0.0, 3.306638, 20.520443]], "positions": [[3.996915, 3.588903, 15.539296], [0.775267, 8.171619, 16.817255], [2.34788, 5.810677, 17.122332], [0.736823, 3.701571, 18.064305], [2.341086, 8.6205, 18.886133], [0.757346, 6.487982, 19.422564], [2.335511, 4.38627, 20.125752], [0.751111, 6.006249, 0.42503], [2.341746, 3.904537, 1.128218], [0.756686, 1.772019, 1.664649], [2.321223, 6.690948, 2.486477], [0.76348, 4.581842, 3.42845], [2.359667, 2.2209, 3.733527], [8.750115, 6.803617, 5.011486], [2.380183, 8.383916, 14.762069], [0.794782, 6.221426, 14.262288], [2.389247, 4.145923, 13.441897], [0.799712, 9.100869, 12.711982], [2.382005, 6.95183, 12.055969], [0.797826, 4.84338, 11.342468], [2.383155, 2.723658, 10.603787], [0.798755, 7.668861, 9.946995], [2.382226, 5.549139, 9.208314], [0.797605, 3.440689, 8.494813], [2.384112, 1.29165, 7.8388], [0.804847, 6.246596, 7.108885], [2.379182, 4.171093, 6.288494], [0.795783, 2.008603, 5.788713], [7.165715, 3.588903, 15.539296], [3.944067, 8.171619, 16.817255], [5.51668, 5.810677, 17.122332], [3.905623, 3.701571, 18.064305], [5.509886, 8.6205, 18.886133], [3.926146, 6.487982, 19.422564], [5.504311, 4.38627, 20.125752], [3.919911, 6.006249, 0.42503], [5.510546, 3.904537, 1.128218], [3.925486, 1.772019, 1.664649], [5.490023, 6.690948, 2.486477], [3.93228, 4.581842, 3.42845], [5.528467, 2.2209, 3.733527], [2.412515, 6.803617, 5.011486], [5.548983, 8.383916, 14.762069], [3.963582, 6.221426, 14.262288], [5.558047, 4.145923, 13.441897], [3.968512, 9.100869, 12.711982], [5.550805, 6.95183, 12.055969], [3.966626, 4.84338, 11.342468], [5.551955, 2.723658, 10.603787], [3.967555, 7.668861, 9.946995], [5.551026, 5.549139, 9.208314], [3.966405, 3.440689, 8.494813], [5.552912, 1.29165, 7.8388], [3.973647, 6.246596, 7.108885], [5.547982, 4.171093, 6.288494], [3.964583, 2.008603, 5.788713], [0.828115, 3.588903, 15.539296], [7.112867, 8.171619, 16.817255], [8.68548, 5.810677, 17.122332], [7.074423, 3.701571, 18.064305], [8.678686, 8.6205, 18.886133], [7.094946, 6.487982, 19.422564], [8.673111, 4.38627, 20.125752], [7.088711, 6.006249, 0.42503], [8.679346, 3.904537, 1.128218], [7.094286, 1.772019, 1.664649], [8.658823, 6.690948, 2.486477], [7.10108, 4.581842, 3.42845], [8.697267, 2.2209, 3.733527], [5.581315, 6.803617, 5.011486], [8.717783, 8.383916, 14.762069], [7.132382, 6.221426, 14.262288], [8.726847, 4.145923, 13.441897], [7.137312, 9.100869, 12.711982], [8.719605, 6.95183, 12.055969], [7.135426, 4.84338, 11.342468], [8.720755, 2.723658, 10.603787], [7.136355, 7.668861, 9.946995], [8.719826, 5.549139, 9.208314], [7.135205, 3.440689, 8.494813], [8.721712, 1.29165, 7.8388], [7.142447, 6.246596, 7.108885], [8.716782, 4.171093, 6.288494], [7.133383, 2.008603, 5.788713]]}}, {"cell": "Σ5(210) tilt boundary with one Y", "site": "in place of one W, 0.2 Å from site 1, 12 neighbours at 2.60–3.44 Å and the next at 3.71", "energy_from_the_grain_eV": -2.039, "k_mesh": [4, 5, 2], "energy_eV": -866810.3786306978, "stress_GPa": [[2.4379, -0.0153, -0.5378], [-0.0153, 3.2566, -0.9407], [-0.5378, -0.9407, -3.0734]], "total_site_moment_bohr_magnetons": 0.0, "start_made_by": "relaxation in the learned potential PET-OMat", "start_angstrom": {"symbols": ["W", "W", "W", "W", "W", "W", "W", "W", "W", "W", "W", "W", "W", "W", "W", "W", "W", "W", "W", "W", "W", "W", "W", "W", "W", "W", "W", "W", "Y", "W", "W", "W", "W", "W", "W", "W", "W", "W", "W", "W", "W", "W", "W", "W", "W", "W", "W", "W", "W", "W", "W", "W", "W", "W", "W", "W", "W", "W", "W", "W", "W", "W", "W", "W", "W", "W", "W", "W", "W", "W", "W", "W", "W", "W", "W", "W", "W", "W", "W", "W", "W", "W", "W", "W"], "cell": [[9.5064, 0.0, 0.0], [0.0, 7.085652, 0.0], [0.0, 3.306638, 20.520443]], "positions": [[3.831732, 3.596632, 15.516732], [0.762241, 8.245939, 16.81011], [2.358793, 5.846456, 17.133755], [0.724719, 3.762619, 18.066365], [2.354618, 8.688878, 18.882699], [0.776949, 6.56076, 19.448928], [2.352607, 4.450435, 20.140202], [0.770209, 6.068049, 0.433168], [2.356251, 3.971741, 1.149921], [0.783805, 1.837047, 1.696235], [2.344733, 6.751663, 2.486939], [0.777861, 4.645838, 3.460774], [2.365047, 2.277802, 3.75124], [8.726927, 6.823434, 5.017393], [2.376404, 8.299296, 14.737381], [0.775962, 6.161431, 14.262834], [2.381548, 4.080726, 13.360459], [0.797032, 9.040772, 12.686187], [2.376569, 6.893934, 12.034498], [0.78765, 4.793711, 11.316821], [2.377865, 2.668074, 10.575193], [0.795584, 7.617766, 9.921018], [2.376956, 5.506912, 9.178437], [0.792842, 3.400646, 8.483764], [2.378526, 1.252179, 7.825108], [0.798258, 6.206293, 7.081603], [2.375751, 4.147695, 6.289761], [0.793316, 1.984833, 5.78915], [7.149385, 3.571531, 15.741065], [3.967854, 8.245939, 16.81011], [5.487943, 5.867044, 17.273089], [3.964747, 3.762619, 18.066365], [5.535429, 8.67902, 18.895493], [3.935553, 6.56076, 19.448928], [5.507212, 4.451977, 20.200509], [3.935006, 6.068049, 0.433168], [5.517499, 3.970635, 1.171127], [3.925431, 1.837047, 1.696235], [5.498718, 6.753176, 2.50088], [3.939725, 4.645838, 3.460774], [5.525081, 2.278912, 3.756373], [2.396185, 6.823759, 5.007121], [5.524945, 8.28325, 14.723274], [3.97554, 6.161431, 14.262834], [5.527824, 4.094314, 13.384289], [3.96002, 9.040772, 12.686187], [5.545898, 6.905366, 12.006242], [3.966262, 4.793711, 11.316821], [5.547035, 2.671302, 10.576428], [3.960146, 7.617766, 9.921018], [5.546196, 5.505093, 9.182697], [3.960296, 3.400646, 8.483764], [5.546308, 1.253354, 7.823896], [3.964838, 6.206293, 7.081603], [5.543632, 4.148268, 6.290308], [3.959492, 1.984833, 5.78915], [0.960638, 3.596632, 15.516732], [7.118247, 7.975146, 16.81675], [8.736043, 5.867044, 17.273089], [7.097933, 3.779367, 18.332653], [8.680208, 8.67902, 18.895493], [7.109451, 6.574544, 19.533079], [8.704402, 4.451977, 20.200509], [7.105807, 6.057149, 0.484567], [8.701403, 3.970635, 1.171127], [7.107818, 1.830039, 1.724009], [8.697148, 6.753176, 2.50088], [7.111993, 4.637705, 3.492172], [8.711413, 2.278912, 3.756373], [5.571843, 6.823434, 5.017393], [8.734263, 8.28325, 14.723274], [7.128951, 6.177547, 14.123859], [8.741673, 4.094314, 13.384289], [7.131726, 9.066301, 12.696484], [8.71364, 6.905366, 12.006242], [7.130156, 4.788411, 11.294675], [8.715095, 2.671302, 10.576428], [7.131065, 7.625447, 9.921978], [8.714116, 5.505093, 9.182697], [7.129769, 3.397904, 8.47757], [8.717144, 1.253354, 7.823896], [7.134748, 6.208117, 7.087679], [8.71427, 4.148268, 6.290308], [7.129604, 1.98782, 5.784119]]}, "relaxed_by_dft_angstrom": {"symbols": ["W", "W", "W", "W", "W", "W", "W", "W", "W", "W", "W", "W", "W", "W", "W", "W", "W", "W", "W", "W", "W", "W", "W", "W", "W", "W", "W", "W", "Y", "W", "W", "W", "W", "W", "W", "W", "W", "W", "W", "W", "W", "W", "W", "W", "W", "W", "W", "W", "W", "W", "W", "W", "W", "W", "W", "W", "W", "W", "W", "W", "W", "W", "W", "W", "W", "W", "W", "W", "W", "W", "W", "W", "W", "W", "W", "W", "W", "W", "W", "W", "W", "W", "W", "W"], "cell": [[9.5064, 0.0, 0.0], [0.0, 7.085652, 0.0], [0.0, 3.306638, 20.520443]], "positions": [[3.919925, 3.569034, 15.486061], [0.728281, 8.192712, 16.813169], [2.30671, 5.852615, 17.139865], [0.635398, 3.76448, 18.092821], [2.271289, 8.700265, 18.875545], [0.686264, 6.565063, 19.464005], [2.255088, 4.454093, 20.151584], [0.660039, 6.062653, 0.438074], [2.267398, 3.975044, 1.144013], [0.690016, 1.825728, 1.697198], [2.18076, 6.744066, 2.502902], [0.723071, 4.616244, 3.456813], [2.344482, 2.26552, 3.746771], [8.928592, 6.811026, 5.00075], [2.399723, 8.313369, 14.734744], [0.809271, 6.153082, 14.268591], [2.428969, 4.087344, 13.351363], [0.846075, 9.045852, 12.687692], [2.426406, 6.909243, 12.030088], [0.837868, 4.802222, 11.322369], [2.434095, 2.677808, 10.571501], [0.852551, 7.628832, 9.923892], [2.432741, 5.516687, 9.180993], [0.849506, 3.413584, 8.483077], [2.44506, 1.261696, 7.825925], [0.883633, 6.221895, 7.101484], [2.424075, 4.159163, 6.281795], [0.84602, 1.988918, 5.796121], [7.270933, 3.553151, 15.757169], [3.933841, 8.221829, 16.803152], [5.425039, 5.85325, 17.25287], [3.843079, 3.759523, 18.041112], [5.45467, 8.687829, 18.887821], [3.852136, 6.562348, 19.439847], [5.414479, 4.45599, 20.191755], [3.82608, 6.063649, 0.43135], [5.42803, 3.973141, 1.163597], [3.834474, 1.833215, 1.690672], [5.331929, 6.75503, 2.502008], [3.885843, 4.619342, 3.461312], [5.497939, 2.276626, 3.754337], [2.550089, 6.804609, 4.996797], [5.549975, 8.311257, 14.727662], [3.995042, 6.173904, 14.243646], [5.586567, 4.099863, 13.380078], [4.004027, 9.050978, 12.681505], [5.595984, 6.916927, 12.01436], [4.021754, 4.803363, 11.3203], [5.604614, 2.681194, 10.574891], [4.018941, 7.629173, 9.919242], [5.603761, 5.515093, 9.183761], [4.019623, 3.41414, 8.479959], [5.613561, 1.263483, 7.822504], [4.051339, 6.220015, 7.089656], [5.595953, 4.1578, 6.281209], [4.009268, 1.980835, 5.794672], [1.058187, 3.572449, 15.560563], [7.06568, 7.898988, 16.820614], [8.689214, 5.888422, 17.282211], [6.991905, 3.769072, 18.33286], [8.590577, 8.691156, 18.880264], [7.022002, 6.571123, 19.540095], [8.602726, 4.451861, 20.200046], [6.996771, 6.049411, 0.488425], [8.610502, 3.968477, 1.16184], [7.015307, 1.82296, 1.7282], [8.515506, 6.739734, 2.516599], [7.059882, 4.606033, 3.519268], [8.688017, 2.270431, 3.75291], [5.722962, 6.815843, 4.993673], [8.75819, 8.28744, 14.722929], [7.169919, 6.19092, 14.143698], [8.791796, 4.093036, 13.381953], [7.178368, 9.068912, 12.697104], [8.762084, 6.911485, 12.012222], [7.182367, 4.799544, 11.296708], [8.769965, 2.680057, 10.575686], [7.188629, 7.634334, 9.919053], [8.768557, 5.515236, 9.185188], [7.187506, 3.410612, 8.472394], [8.783438, 1.26385, 7.82265], [7.220134, 6.221746, 7.084541], [8.762097, 4.161097, 6.279508], [7.180958, 1.981514, 5.787092]]}}, {"cell": "Σ5(210) tilt boundary with one Y", "site": "in place of one W, 0.2 Å from site 4, 12 neighbours at 2.59–3.43 Å and the next at 3.84", "energy_from_the_grain_eV": -1.852, "k_mesh": [4, 5, 2], "energy_eV": -866810.175921897, "stress_GPa": [[2.1081, -0.0246, -0.5643], [-0.0246, 2.8208, 1.4776], [-0.5643, 1.4776, -3.337]], "total_site_moment_bohr_magnetons": 0.0, "start_made_by": "relaxation in the learned potential PET-OMat", "start_angstrom": {"symbols": ["W", "W", "W", "Y", "W", "W", "W", "W", "W", "W", "W", "W", "W", "W", "W", "W", "W", "W", "W", "W", "W", "W", "W", "W", "W", "W", "W", "W", "W", "W", "W", "W", "W", "W", "W", "W", "W", "W", "W", "W", "W", "W", "W", "W", "W", "W", "W", "W", "W", "W", "W", "W", "W", "W", "W", "W", "W", "W", "W", "W", "W", "W", "W", "W", "W", "W", "W", "W", "W", "W", "W", "W", "W", "W", "W", "W", "W", "W", "W", "W", "W", "W", "W", "W"], "cell": [[9.5064, 0.0, 0.0], [0.0, 7.085652, 0.0], [0.0, 3.306638, 20.520443]], "positions": [[3.964223, 3.61223, 15.589612], [0.780645, 7.847485, 16.854416], [2.445663, 5.716163, 16.414867], [0.760331, 3.642901, 17.929351], [2.375934, 8.468917, 18.950162], [0.771849, 6.391221, 19.55213], [2.367639, 4.284116, 20.234861], [0.768205, 5.915852, 0.467532], [2.357757, 3.822952, 1.201995], [0.770216, 1.682136, 1.74467], [2.347133, 6.617574, 2.536022], [0.774391, 4.529823, 3.477457], [2.36805, 2.172974, 3.778512], [8.734336, 6.805525, 5.04228], [2.364972, 8.475976, 14.785666], [0.791349, 6.348048, 14.149711], [2.399747, 4.249977, 13.431101], [0.794124, 9.187089, 12.692387], [2.382628, 7.054483, 12.034764], [0.792554, 4.929589, 11.328332], [2.380569, 2.809298, 10.608183], [0.793463, 7.7501, 9.940014], [2.378764, 5.618405, 9.215953], [0.792167, 3.506766, 8.499772], [2.37908, 1.349714, 7.857798], [0.797146, 6.297121, 7.130978], [2.376614, 4.20935, 6.294397], [0.792002, 2.04087, 5.824652], [7.165743, 3.61223, 15.589612], [3.935314, 8.140883, 16.841999], [5.527591, 5.730114, 17.237259], [3.989683, 3.607168, 18.158123], [5.523416, 8.505565, 18.928297], [3.923154, 6.383045, 19.442917], [5.521405, 4.290072, 20.202374], [3.942598, 5.905348, 0.474172], [5.525049, 3.819029, 1.164335], [3.939201, 1.695132, 1.710707], [5.513531, 6.621445, 2.527435], [3.944805, 4.528328, 3.480768], [5.533845, 2.185532, 3.779112], [2.395631, 6.805525, 5.04228], [5.545202, 8.477432, 14.787813], [3.972346, 6.330317, 14.220644], [5.550346, 4.243597, 13.464307], [3.96329, 9.194596, 12.721284], [5.545367, 7.053664, 12.040455], [3.969451, 4.929673, 11.338366], [5.546663, 2.809476, 10.613188], [3.965123, 7.751099, 9.949226], [5.545754, 5.616498, 9.218668], [3.961621, 3.506551, 8.500898], [5.547324, 1.349563, 7.859086], [3.966736, 6.298689, 7.12982], [5.544549, 4.211617, 6.296778], [3.96344, 2.04082, 5.822825], [0.811783, 3.60378, 15.331575], [7.132376, 8.140883, 16.841999], [8.609519, 5.716163, 16.414867], [7.037379, 3.607168, 18.158123], [8.670899, 8.468917, 18.950162], [7.126945, 6.383045, 19.442917], [8.675172, 4.284116, 20.234861], [7.100212, 5.905348, 0.474172], [8.692341, 3.822952, 1.201995], [7.107632, 1.695132, 1.710707], [8.679929, 6.617574, 2.536022], [7.110377, 4.528328, 3.480768], [8.69964, 2.172974, 3.778512], [5.564983, 6.806473, 5.036789], [8.725433, 8.475976, 14.785666], [7.116752, 6.330317, 14.220644], [8.700945, 4.249977, 13.431101], [7.131359, 9.194596, 12.721284], [8.708107, 7.054483, 12.034764], [7.122058, 4.929673, 11.338366], [8.712757, 2.809298, 10.608183], [7.128204, 7.751099, 9.949226], [8.712745, 5.618405, 9.215953], [7.129114, 3.506551, 8.500898], [8.715569, 1.349714, 7.857798], [7.133957, 6.298689, 7.12982], [8.712485, 4.20935, 6.294397], [7.126964, 2.04082, 5.822825]]}, "relaxed_by_dft_angstrom": {"symbols": ["W", "W", "W", "Y", "W", "W", "W", "W", "W", "W", "W", "W", "W", "W", "W", "W", "W", "W", "W", "W", "W", "W", "W", "W", "W", "W", "W", "W", "W", "W", "W", "W", "W", "W", "W", "W", "W", "W", "W", "W", "W", "W", "W", "W", "W", "W", "W", "W", "W", "W", "W", "W", "W", "W", "W", "W", "W", "W", "W", "W", "W", "W", "W", "W", "W", "W", "W", "W", "W", "W", "W", "W", "W", "W", "W", "W", "W", "W", "W", "W", "W", "W", "W", "W"], "cell": [[9.5064, 0.0, 0.0], [0.0, 7.085652, 0.0], [0.0, 3.306638, 20.520443]], "positions": [[3.950321, 3.621993, 15.569032], [0.780084, 7.740341, 16.891434], [2.465005, 5.70344, 16.367256], [0.721888, 3.558468, 17.880312], [2.350951, 8.4154, 18.953353], [0.740129, 6.333322, 19.554401], [2.332868, 4.246356, 20.214228], [0.725156, 5.881315, 0.469308], [2.316301, 3.778408, 1.202301], [0.729828, 1.633612, 1.748944], [2.264234, 6.580641, 2.53267], [0.748792, 4.486679, 3.469342], [2.35575, 2.15406, 3.782398], [8.817456, 6.804245, 5.028921], [2.361686, 8.538112, 14.808533], [0.799266, 6.408122, 14.151544], [2.402549, 4.288241, 13.414719], [0.806414, 9.214043, 12.687863], [2.397196, 7.08748, 12.044716], [0.812676, 4.963697, 11.31931], [2.400958, 2.838729, 10.608494], [0.816572, 7.779337, 9.93727], [2.403173, 5.647979, 9.213148], [0.815828, 3.534289, 8.496242], [2.408466, 1.375677, 7.859483], [0.843932, 6.324702, 7.13063], [2.397775, 4.229475, 6.289739], [0.815676, 2.060088, 5.82353], [7.177237, 3.628574, 15.555437], [3.93339, 8.112061, 16.868277], [5.510127, 5.687587, 17.255208], [3.966441, 3.556027, 18.16566], [5.497285, 8.474809, 18.942991], [3.903697, 6.345373, 19.465458], [5.484279, 4.251455, 20.211816], [3.897353, 5.86633, 0.485365], [5.486889, 3.78621, 1.17349], [3.895831, 1.650552, 1.718249], [5.432186, 6.583555, 2.53815], [3.91738, 4.48545, 3.480663], [5.520635, 2.173021, 3.784495], [2.501281, 6.799749, 5.028981], [5.549077, 8.540082, 14.804222], [3.971607, 6.388845, 14.233342], [5.557521, 4.293368, 13.462491], [3.973423, 9.220747, 12.72683], [5.561626, 7.091166, 12.049176], [3.99012, 4.964503, 11.339448], [5.56683, 2.841575, 10.616986], [3.987634, 7.781694, 9.951229], [5.568602, 5.644773, 9.213254], [3.987091, 3.53393, 8.495192], [5.577716, 1.375729, 7.86255], [4.012799, 6.327388, 7.13914], [5.563642, 4.23221, 6.292085], [3.988244, 2.056005, 5.819985], [0.809368, 3.626745, 15.288804], [7.118175, 8.10754, 16.868099], [8.596498, 5.723531, 16.376559], [6.99782, 3.549796, 18.144633], [8.646138, 8.406312, 18.955439], [7.088796, 6.338438, 19.462358], [8.63637, 4.244101, 20.212856], [7.057657, 5.866145, 0.481213], [8.655107, 3.777729, 1.204058], [7.06848, 1.647862, 1.716935], [8.6029, 6.582505, 2.531764], [7.087699, 4.488119, 3.47331], [8.687021, 2.158299, 3.782764], [5.675214, 6.803802, 5.023147], [8.740707, 8.541513, 14.813618], [7.132586, 6.391313, 14.231687], [8.714657, 4.2913, 13.413934], [7.145645, 9.221848, 12.728055], [8.727448, 7.089091, 12.04454], [7.138796, 4.965329, 11.34022], [8.732803, 2.839795, 10.609123], [7.150964, 7.7823, 9.952249], [8.733842, 5.648773, 9.213265], [7.151216, 3.535092, 8.496868], [8.745475, 1.376929, 7.860754], [7.180632, 6.330111, 7.144349], [8.730816, 4.232819, 6.292583], [7.151666, 2.063309, 5.822241]]}}, {"cell": "Σ5(210) tilt boundary with one Y", "site": "in place of one W, 0.3 Å from site 7, 15 neighbours at 2.81–3.79 Å and the next at 4.19", "energy_from_the_grain_eV": -1.753, "k_mesh": [4, 5, 2], "energy_eV": -866810.1228016366, "stress_GPa": [[2.4328, -0.3081, -0.0553], [-0.3081, 3.0953, -0.8224], [-0.0553, -0.8224, -2.4915]], "total_site_moment_bohr_magnetons": 0.0, "start_made_by": "relaxation in the learned potential PET-OMat", "start_angstrom": {"symbols": ["W", "W", "W", "W", "W", "W", "W", "W", "W", "W", "W", "W", "W", "W", "W", "W", "W", "W", "W", "W", "W", "W", "W", "W", "W", "W", "Y", "W", "W", "W", "W", "W", "W", "W", "W", "W", "W", "W", "W", "W", "W", "W", "W", "W", "W", "W", "W", "W", "W", "W", "W", "W", "W", "W", "W", "W", "W", "W", "W", "W", "W", "W", "W", "W", "W", "W", "W", "W", "W", "W", "W", "W", "W", "W", "W", "W", "W", "W", "W", "W", "W", "W", "W", "W"], "cell": [[9.5064, 0.0, 0.0], [0.0, 7.085652, 0.0], [0.0, 3.306638, 20.520443]], "positions": [[4.021803, 3.583161, 15.549458], [0.772012, 8.154255, 16.819863], [2.336137, 5.788419, 17.102095], [0.709212, 3.678737, 18.063309], [2.325204, 8.595593, 18.878832], [0.737921, 6.458101, 19.406522], [2.313391, 4.352599, 20.118437], [0.725315, 5.981356, 0.40778], [2.322902, 3.85635, 1.088211], [0.736233, 1.731677, 1.650277], [2.284697, 6.636179, 2.470943], [0.709155, 4.541251, 3.300358], [2.355893, 2.160453, 3.725393], [8.886811, 6.737831, 5.025498], [2.388598, 8.398575, 14.775429], [0.804278, 6.239714, 14.279766], [2.404375, 4.173535, 13.475968], [0.813664, 9.125886, 12.736317], [2.395056, 6.97443, 12.076124], [0.811558, 4.868518, 11.377541], [2.397364, 2.751677, 10.637379], [0.814653, 7.69832, 9.991335], [2.398945, 5.578088, 9.230338], [0.786478, 3.460961, 8.543122], [2.403297, 1.356424, 7.855577], [0.786559, 6.337334, 7.206299], [2.370211, 4.298992, 6.072168], [0.757497, 1.977509, 5.786093], [7.188898, 3.584886, 15.551753], [3.940526, 8.154593, 16.819984], [5.505308, 5.791192, 17.103066], [3.87885, 3.67921, 18.062503], [5.49451, 8.598467, 18.880322], [3.909107, 6.458605, 19.405746], [5.483877, 4.361262, 20.117915], [3.898561, 5.982959, 0.405787], [5.491941, 3.877779, 1.105056], [3.909612, 1.735863, 1.649515], [5.466849, 6.677563, 2.480617], [3.95162, 4.554448, 3.298369], [5.529982, 2.227946, 3.724762], [2.476768, 6.945978, 5.003127], [5.557679, 8.399032, 14.776761], [3.974297, 6.23985, 14.2794], [5.5732, 4.169067, 13.472089], [3.980036, 9.125536, 12.735251], [5.563316, 6.974176, 12.082567], [3.979961, 4.868401, 11.37617], [5.564909, 2.74582, 10.630515], [3.982508, 7.697874, 9.987638], [5.575337, 5.570009, 9.252398], [4.004376, 3.461063, 8.54133], [5.578648, 1.298985, 7.867699], [4.036971, 6.326313, 7.187659], [5.589716, 4.164883, 6.344661], [4.033859, 1.992366, 5.792245], [0.849904, 3.583022, 15.549943], [7.109316, 8.156091, 16.820258], [8.673665, 5.791185, 17.103209], [7.047878, 3.679114, 18.065467], [8.662692, 8.597623, 18.880199], [7.076809, 6.461789, 19.408036], [8.649537, 4.360185, 20.118702], [7.066873, 5.983006, 0.416801], [8.65887, 3.875445, 1.106244], [7.075167, 1.75043, 1.6578], [8.608409, 6.673535, 2.482971], [7.082774, 4.566071, 3.420145], [8.68795, 2.215001, 3.725513], [5.583662, 6.772978, 5.027868], [8.725511, 8.399134, 14.77711], [7.142243, 6.237403, 14.281087], [8.741341, 4.168942, 13.472293], [7.149775, 9.119972, 12.737018], [8.732437, 6.974118, 12.0836], [7.148458, 4.862785, 11.375069], [8.736364, 2.745059, 10.630628], [7.151264, 7.68798, 9.977669], [8.723564, 5.568983, 9.257082], [7.148428, 3.457332, 8.528555], [8.732073, 1.298967, 7.866886], [7.168181, 6.261473, 7.124943], [8.693018, 4.16361, 6.342678], [7.148878, 1.980233, 5.791583]]}, "relaxed_by_dft_angstrom": {"symbols": ["W", "W", "W", "W", "W", "W", "W", "W", "W", "W", "W", "W", "W", "W", "W", "W", "W", "W", "W", "W", "W", "W", "W", "W", "W", "W", "Y", "W", "W", "W", "W", "W", "W", "W", "W", "W", "W", "W", "W", "W", "W", "W", "W", "W", "W", "W", "W", "W", "W", "W", "W", "W", "W", "W", "W", "W", "W", "W", "W", "W", "W", "W", "W", "W", "W", "W", "W", "W", "W", "W", "W", "W", "W", "W", "W", "W", "W", "W", "W", "W", "W", "W", "W", "W"], "cell": [[9.5064, 0.0, 0.0], [0.0, 7.085652, 0.0], [0.0, 3.306638, 20.520443]], "positions": [[4.183215, 3.596381, 15.576049], [0.736635, 8.132803, 16.821796], [2.272924, 5.797445, 17.103805], [0.530711, 3.659301, 18.062131], [2.216405, 8.583497, 18.870756], [0.632593, 6.437134, 19.414151], [2.182991, 4.331594, 20.118668], [0.603766, 5.953772, 0.412025], [2.214504, 3.825654, 1.069665], [0.628448, 1.688118, 1.66054], [2.137649, 6.602129, 2.483394], [0.59294, 4.482342, 3.279118], [2.28868, 2.221831, 3.71291], [9.038791, 6.665907, 5.003114], [2.438083, 8.416179, 14.773585], [0.854922, 6.237004, 14.284908], [2.491754, 4.178766, 13.470708], [0.885535, 9.136772, 12.740273], [2.461276, 6.987045, 12.083804], [0.878003, 4.882371, 11.380539], [2.467733, 2.770394, 10.638887], [0.885786, 7.720596, 9.997411], [2.46894, 5.595885, 9.23602], [0.852446, 3.483102, 8.532103], [2.475078, 1.389547, 7.858853], [0.871905, 6.397908, 7.224233], [2.356705, 4.345363, 6.007546], [0.798259, 1.936535, 5.773242], [7.349569, 3.603702, 15.572733], [3.910014, 8.134507, 16.821642], [5.44382, 5.797961, 17.103867], [3.698877, 3.661933, 18.06087], [5.386834, 8.584447, 18.877723], [3.801535, 6.440645, 19.413931], [5.351795, 4.343306, 20.118727], [3.770198, 5.958761, 0.405077], [5.381055, 3.848172, 1.093849], [3.797433, 1.698509, 1.66099], [5.302512, 6.667544, 2.475093], [3.888016, 4.521016, 3.271091], [5.507726, 2.237501, 3.729006], [2.727476, 7.018891, 4.990082], [5.606705, 8.41669, 14.773293], [4.022959, 6.23725, 14.284256], [5.659947, 4.173993, 13.467327], [4.050061, 9.136332, 12.738203], [5.62879, 6.983898, 12.087767], [4.04252, 4.882662, 11.37842], [5.634525, 2.760872, 10.632568], [4.050975, 7.716592, 9.992577], [5.637546, 5.585404, 9.25514], [4.059819, 3.484426, 8.535731], [5.64711, 1.318421, 7.873256], [4.122914, 6.343712, 7.196035], [5.617531, 4.200204, 6.333878], [4.077666, 2.001569, 5.801047], [1.018685, 3.595323, 15.576878], [7.076613, 8.139425, 16.819941], [8.609266, 5.797398, 17.102734], [6.868802, 3.660195, 18.060543], [8.553634, 8.582589, 18.876741], [6.972072, 6.438745, 19.409796], [8.519829, 4.33928, 20.116655], [6.940809, 5.957872, 0.419647], [8.548694, 3.845289, 1.093076], [6.967702, 1.719266, 1.664208], [8.459423, 6.650508, 2.488228], [6.991767, 4.534535, 3.396514], [8.655777, 2.205066, 3.73141], [5.824706, 6.711102, 5.000285], [8.773893, 8.419448, 14.775416], [7.192145, 6.239223, 14.282668], [8.829389, 4.174259, 13.467508], [7.221399, 9.133802, 12.739388], [8.799017, 6.98496, 12.090875], [7.214495, 4.879911, 11.37805], [8.807416, 2.761846, 10.634986], [7.222267, 7.704993, 9.988908], [8.790203, 5.58552, 9.265313], [7.211081, 3.482399, 8.532011], [8.800023, 1.327749, 7.876429], [7.258477, 6.29251, 7.157168], [8.727066, 4.198881, 6.330135], [7.188226, 1.975125, 5.804766]]}}], "run_times": ["r²SCAN equation of state in the DFT code (1 atoms): 12 s on 16 vCPUs (Intel Xeon).", "vibrations with the learned potential PET-OMat (128 atoms): 84 s on 16 vCPUs (AMD EPYC).", "search for sites, and vibrations, with the learned potential PET-OMat, 4 runs (84 to 128 atoms): 78 to 177 s each on 16 vCPUs (AMD EPYC, Intel Xeon).", "r²SCAN relaxation, 9 runs (84 to 128 atoms): 60 to 1,655 s each on 16 vCPUs (AMD EPYC, Intel Xeon).", "search for the boundary's structure with the learned potential PET-OMat, 3 runs (84 to 108 atoms): 39 to 58 s each on 16 vCPUs (AMD EPYC, Intel Xeon).", "r²SCAN relaxation, 3 runs (96 atoms): 114 to 240 s each on 60 vCPUs (AMD EPYC)."]}